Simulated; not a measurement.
{"series": "N atoms in place of O in amorphous Ga–Zn oxide (Ga:Zn = 1:2)", "what_changes": "the site, named by the metals about the O that was taken out", "about": "These values are gathered from the members' own records, and the series may have further members that aren't given here. A pair of members is compared in the methods that have both. The methods disagree on it if two put it in opposite orders, each by more than any stated margin, and it's otherwise too close to tell if one is within that margin. Signs are counted likewise. A percentage is null where the mean size is within the margin. Agreement between methods doesn't show that they're right.", "quantities": [{"quantity": "the level (+1/−1) from the conduction edge, in eV", "methods_and_checks": ["Plane-wave PAW DFT in our DFT code, in periodic amorphous cells of about 72 metal atoms that a learned potential quenched and r²SCAN relaxed. r²SCAN found the structures, and the hybrids are single points there. DD-PBE0 has 1/ε∞ of exact exchange, and HISS is a double range-separated hybrid. Each site is an O that was chosen at random, apart from its cell's others. \"HSE06, relaxed\" is no single point, but has each structure converged again in HSE06. At each charge DFT relaxed starting structures about the site. Where a first round of those gave a form of the wanted sort, with an even number of electrons, a learned potential proposed more. The lowest form of that sort was taken, which needn't be the lowest in the cell. Where hops were searched, it then settled, step by step, into any lower minimum that it reaches with its charge kept, either over less than 0.2 eV or, if that minimum is no hop away, by a way no higher than its lowest hop. The film wasn't annealed about it. At −1 it's the ion N³⁻ at the chosen O's site, or within 2.5 Å of it. At 0 that N has one hole, and at +1 it's bonded to a neighbouring O, wherever the two then lie. A lone N with two holes, or one that is bonded to several O, wasn't searched. A single hole counts as trapped if two atoms have at least 0.45 of its spin in r²SCAN, by Hirshfeld's moments. r²SCAN tends to spread a hole, and to distort the film too little about it. It may find none where a hybrid would, and the hybrids' single points may bind one too weakly. That, or a missed form, would make the correlation energy U too low. A formation energy has the Fermi level at the same method's conduction edge, counts N from ½N₂ and O from ½O₂ at rest, and has Kumagai and Oba's correction for a charge's images. A level (q/q′) is the Fermi level at which those charges' lowest forms tie. Unless they say otherwise, levels are counted from the same method's conduction edge in the perfect cell, with its atoms at rest, so a positive one is in the band. The valence edge is that cell's highest filled level, and a level under it means that the holes would rather be in the band. Two charges' forms may lie at different places, and what is calculated from both then includes the energy of that move. A site that has no such form, as one that traps nothing, has no value. At 30 sites of ten such defects in three compositions, r²SCAN's search was repeated with up to twice the starts and other random shakes. Of their 55 forms, 51 kept their energy within 0.05 eV. The other four differed by 0.3 to 0.5 eV (20 to 35% of r²SCAN's mean gap), two each way, so a search can miss a lower form. In cells four times as large, relaxed again in r²SCAN at the lower cutoff and with no new search, 55 formation energies moved by 0.13 eV, and 39 levels by 0.12 (root mean squares; both about 9% of that gap). Those of charged added O, of two holes and of two trapped electrons moved by up to 0.5. At the same structures, 16 r²SCAN levels differed in VASP by 0.04 eV, and 47 formation energies by 0.08 (root mean squares; 3 and 6% of that gap). From each method's conduction edge, 27 two-electron levels of added O, and of N, F or Cl in an O's place, lay on average 0.60 eV higher in r²SCAN than in the RPA with G₀W₀'s edge, and 0.42 higher in HSE06 (20 and 14% of G₀W₀'s gap). DD-PBE0's and HISS's differed from the RPA's by 2 and 4% of it (root mean squares). No energy or level of this defect in an amorphous film was compared with a measurement, so those and their trends with composition are unchecked. In crystals, the enthalpies of making Zn₃N₂, GaN and InN from their metals' oxides and N₂, with O₂ given off, were compared with measured ones, at 298 K and with r²SCAN's harmonic modes. HSE06's were 8% too low (0.39 eV for each N; a root mean square), which misses our bar of 0.2 eV, DD-PBE0's 8%, r²SCAN's 6% and HISS's 3%. HSE06's changes between metals were off by 22% of the measured changes, within our bar of 50%. In crystalline ZnO, the (0/−1) level's depth under the conduction edge was compared with a measured optical threshold. HSE06's was 45% too shallow (0.95 eV), which misses our bar of 0.3 eV, r²SCAN's 72%, DD-PBE0's 30% and HISS's 27%, though a threshold can overstate a level's depth. There HSE06 puts most of the neutral form's hole on N, as is observed. The level's change between oxides is unchecked. HSE06's gap of amorphous InGaZnO₄ is 21% under measured ones, and DD-PBE0's and HISS's are 8 to 9% over."], "members": [{"member": "cell 1, site 123 (GaZn3)", "r²SCAN": -0.59, "HSE06": -0.85, "DD-PBE0": -1.35, "HISS": -1.21, "HSE06, relaxed": -0.86}, {"member": "cell 1, site 154 (Ga2Zn)", "r²SCAN": -0.98, "HSE06": -1.2, "DD-PBE0": -1.71, "HISS": -1.62, "HSE06, relaxed": -1.21}, {"member": "cell 2, site 131 (Ga2Zn)", "r²SCAN": -1.27, "HSE06": -1.53, "DD-PBE0": -2.06, "HISS": -1.99, "HSE06, relaxed": -1.55}, {"member": "cell 2, site 134 (Zn4)", "r²SCAN": -0.82, "HSE06": -1.01, "DD-PBE0": -1.5, "HISS": -1.37, "HSE06, relaxed": -1.03}, {"member": "cell 3, site 113 (GaZn3)", "r²SCAN": -1.15, "HSE06": -1.4, "DD-PBE0": -1.91, "HISS": -1.8, "HSE06, relaxed": -1.41}, {"member": "cell 3, site 124 (GaZn3)", "r²SCAN": -1.23, "HSE06": -1.45, "DD-PBE0": -1.95, "HISS": -1.77, "HSE06, relaxed": -1.47}, {"member": "cell 4, site 104 (Zn4)", "r²SCAN": -1.12, "HSE06": -1.37, "DD-PBE0": -1.88, "HISS": -1.75, "HSE06, relaxed": -1.38}, {"member": "cell 4, site 120 (Zn4)", "r²SCAN": -1.21, "HSE06": -1.5, "DD-PBE0": -2.02, "HISS": -1.87, "HSE06, relaxed": -1.51}, {"member": "cell 5, site 113 (GaZn2)", "r²SCAN": -0.63, "HSE06": -0.85, "DD-PBE0": -1.35, "HISS": -1.2, "HSE06, relaxed": -0.86}, {"member": "cell 5, site 116 (Ga2Zn)", "r²SCAN": -1.15, "HSE06": -1.41, "DD-PBE0": -1.94, "HISS": -1.82, "HSE06, relaxed": -1.41}, {"member": "cell 6, site 126 (GaZn3)", "r²SCAN": -0.9, "HSE06": -1.17, "DD-PBE0": -1.69, "HISS": -1.6, "HSE06, relaxed": -1.17}, {"member": "cell 6, site 73 (GaZn2)", "r²SCAN": -1.12, "HSE06": -1.35, "DD-PBE0": -1.84, "HISS": -1.67, "HSE06, relaxed": -1.36}, {"member": "cell 7, site 107 (GaZn3)", "r²SCAN": -1.31, "HSE06": -1.6, "DD-PBE0": -2.13, "HISS": -2.07, "HSE06, relaxed": -1.59}, {"member": "cell 7, site 122 (Ga2Zn2)", "r²SCAN": -0.63, "HSE06": -0.91, "DD-PBE0": -1.44, "HISS": -1.36, "HSE06, relaxed": -0.93}], "agreement": {"margin": 0.05, "all methods": {"on_each_member's_sign": {"agree": 14, "disagree": 0}, "on_each_pair's_order": {"agree": 71, "disagree": 0, "too_close_to_tell": 20}}, "HSE06 against r²SCAN": {"on_each_member's_sign": {"agree": 14, "disagree": 0}, "on_each_pair's_order": {"agree": 75, "disagree": 0, "too_close_to_tell": 16}, "mean_difference": -0.249, "mean_absolute_difference_as_percent_of_the_mean_size": 24.7, "mean_absolute_difference_in_changes_between_members_as_percent_of_their_mean_size": 12.0}, "DD-PBE0 against r²SCAN": {"on_each_member's_sign": {"agree": 14, "disagree": 0}, "on_each_pair's_order": {"agree": 75, "disagree": 0, "too_close_to_tell": 16}, "mean_difference": -0.761, "mean_absolute_difference_as_percent_of_the_mean_size": 75.5, "mean_absolute_difference_in_changes_between_members_as_percent_of_their_mean_size": 17.1}, "HISS against r²SCAN": {"on_each_member's_sign": {"agree": 14, "disagree": 0}, "on_each_pair's_order": {"agree": 72, "disagree": 0, "too_close_to_tell": 19}, "mean_difference": -0.642, "mean_absolute_difference_as_percent_of_the_mean_size": 63.7, "mean_absolute_difference_in_changes_between_members_as_percent_of_their_mean_size": 29.0}, "HSE06, relaxed against r²SCAN": {"on_each_member's_sign": {"agree": 14, "disagree": 0}, "on_each_pair's_order": {"agree": 77, "disagree": 0, "too_close_to_tell": 14}, "mean_difference": -0.259, "mean_absolute_difference_as_percent_of_the_mean_size": 25.7, "mean_absolute_difference_in_changes_between_members_as_percent_of_their_mean_size": 10.8}}}, {"quantity": "the level (+1/0) from the conduction edge, in eV", "methods_and_checks": ["Plane-wave PAW DFT in our DFT code, in periodic amorphous cells of about 72 metal atoms that a learned potential quenched and r²SCAN relaxed. r²SCAN found the structures, and the hybrids are single points there. DD-PBE0 has 1/ε∞ of exact exchange, and HISS is a double range-separated hybrid. Each site is an O that was chosen at random, apart from its cell's others. \"HSE06, relaxed\" is no single point, but has each structure converged again in HSE06. At each charge DFT relaxed starting structures about the site. Where a first round of those gave a form of the wanted sort, with an even number of electrons, a learned potential proposed more. The lowest form of that sort was taken, which needn't be the lowest in the cell. Where hops were searched, it then settled, step by step, into any lower minimum that it reaches with its charge kept, either over less than 0.2 eV or, if that minimum is no hop away, by a way no higher than its lowest hop. The film wasn't annealed about it. At −1 it's the ion N³⁻ at the chosen O's site, or within 2.5 Å of it. At 0 that N has one hole, and at +1 it's bonded to a neighbouring O, wherever the two then lie. A lone N with two holes, or one that is bonded to several O, wasn't searched. A single hole counts as trapped if two atoms have at least 0.45 of its spin in r²SCAN, by Hirshfeld's moments. r²SCAN tends to spread a hole, and to distort the film too little about it. It may find none where a hybrid would, and the hybrids' single points may bind one too weakly. That, or a missed form, would make the correlation energy U too low. A formation energy has the Fermi level at the same method's conduction edge, counts N from ½N₂ and O from ½O₂ at rest, and has Kumagai and Oba's correction for a charge's images. A level (q/q′) is the Fermi level at which those charges' lowest forms tie. Unless they say otherwise, levels are counted from the same method's conduction edge in the perfect cell, with its atoms at rest, so a positive one is in the band. The valence edge is that cell's highest filled level, and a level under it means that the holes would rather be in the band. Two charges' forms may lie at different places, and what is calculated from both then includes the energy of that move. A site that has no such form, as one that traps nothing, has no value. At 30 sites of ten such defects in three compositions, r²SCAN's search was repeated with up to twice the starts and other random shakes. Of their 55 forms, 51 kept their energy within 0.05 eV. The other four differed by 0.3 to 0.5 eV (20 to 35% of r²SCAN's mean gap), two each way, so a search can miss a lower form. In cells four times as large, relaxed again in r²SCAN at the lower cutoff and with no new search, 55 formation energies moved by 0.13 eV, and 39 levels by 0.12 (root mean squares; both about 9% of that gap). Those of charged added O, of two holes and of two trapped electrons moved by up to 0.5. At the same structures, 16 r²SCAN levels differed in VASP by 0.04 eV, and 47 formation energies by 0.08 (root mean squares; 3 and 6% of that gap). From each method's conduction edge, 27 two-electron levels of added O, and of N, F or Cl in an O's place, lay on average 0.60 eV higher in r²SCAN than in the RPA with G₀W₀'s edge, and 0.42 higher in HSE06 (20 and 14% of G₀W₀'s gap). DD-PBE0's and HISS's differed from the RPA's by 2 and 4% of it (root mean squares). No energy or level of this defect in an amorphous film was compared with a measurement, so those and their trends with composition are unchecked. In crystals, the enthalpies of making Zn₃N₂, GaN and InN from their metals' oxides and N₂, with O₂ given off, were compared with measured ones, at 298 K and with r²SCAN's harmonic modes. HSE06's were 8% too low (0.39 eV for each N; a root mean square), which misses our bar of 0.2 eV, DD-PBE0's 8%, r²SCAN's 6% and HISS's 3%. HSE06's changes between metals were off by 22% of the measured changes, within our bar of 50%. In crystalline ZnO, the (0/−1) level's depth under the conduction edge was compared with a measured optical threshold. HSE06's was 45% too shallow (0.95 eV), which misses our bar of 0.3 eV, r²SCAN's 72%, DD-PBE0's 30% and HISS's 27%, though a threshold can overstate a level's depth. There HSE06 puts most of the neutral form's hole on N, as is observed. The level's change between oxides is unchecked. HSE06's gap of amorphous InGaZnO₄ is 21% under measured ones, and DD-PBE0's and HISS's are 8 to 9% over."], "members": [{"member": "cell 1, site 123 (GaZn3)", "r²SCAN": -0.66, "HSE06": -0.74, "DD-PBE0": -1.26, "HISS": -1.17, "HSE06, relaxed": -0.74}, {"member": "cell 1, site 154 (Ga2Zn)", "r²SCAN": -1.1, "HSE06": -1.13, "DD-PBE0": -1.67, "HISS": -1.68, "HSE06, relaxed": -1.15}, {"member": "cell 2, site 131 (Ga2Zn)", "r²SCAN": -1.45, "HSE06": -1.55, "DD-PBE0": -2.09, "HISS": -2.05, "HSE06, relaxed": -1.59}, {"member": "cell 2, site 134 (Zn4)", "r²SCAN": -1.31, "HSE06": -1.34, "DD-PBE0": -1.86, "HISS": -1.79, "HSE06, relaxed": -1.35}, {"member": "cell 3, site 113 (GaZn3)", "r²SCAN": -1.25, "HSE06": -1.19, "DD-PBE0": -1.69, "HISS": -1.61, "HSE06, relaxed": -1.24}, {"member": "cell 3, site 124 (GaZn3)", "r²SCAN": -1.7, "HSE06": -1.79, "DD-PBE0": -2.32, "HISS": -2.2, "HSE06, relaxed": -1.81}, {"member": "cell 4, site 104 (Zn4)", "r²SCAN": -1.48, "HSE06": -1.55, "DD-PBE0": -2.07, "HISS": -2.0, "HSE06, relaxed": -1.57}, {"member": "cell 4, site 120 (Zn4)", "r²SCAN": -1.83, "HSE06": -2.0, "DD-PBE0": -2.56, "HISS": -2.52, "HSE06, relaxed": -2.01}, {"member": "cell 5, site 113 (GaZn2)", "r²SCAN": -0.79, "HSE06": -0.91, "DD-PBE0": -1.47, "HISS": -1.46, "HSE06, relaxed": -0.91}, {"member": "cell 5, site 116 (Ga2Zn)", "r²SCAN": -1.47, "HSE06": -1.59, "DD-PBE0": -2.18, "HISS": -2.18, "HSE06, relaxed": -1.59}, {"member": "cell 6, site 126 (GaZn3)", "r²SCAN": -1.45, "HSE06": -1.6, "DD-PBE0": -2.19, "HISS": -2.26, "HSE06, relaxed": -1.6}, {"member": "cell 6, site 73 (GaZn2)", "r²SCAN": -1.75, "HSE06": -1.88, "DD-PBE0": -2.41, "HISS": -2.36, "HSE06, relaxed": -1.87}, {"member": "cell 7, site 107 (GaZn3)", "r²SCAN": -1.43, "HSE06": -1.45, "DD-PBE0": -1.99, "HISS": -2.01, "HSE06, relaxed": -1.45}, {"member": "cell 7, site 122 (Ga2Zn2)", "r²SCAN": -0.5, "HSE06": -0.61, "DD-PBE0": -1.17, "HISS": -1.2, "HSE06, relaxed": -0.64}], "agreement": {"margin": 0.05, "all methods": {"on_each_member's_sign": {"agree": 14, "disagree": 0}, "on_each_pair's_order": {"agree": 76, "disagree": 2, "too_close_to_tell": 13}}, "HSE06 against r²SCAN": {"on_each_member's_sign": {"agree": 14, "disagree": 0}, "on_each_pair's_order": {"agree": 80, "disagree": 0, "too_close_to_tell": 11}, "mean_difference": -0.0829, "mean_absolute_difference_as_percent_of_the_mean_size": 7.0, "mean_absolute_difference_in_changes_between_members_as_percent_of_their_mean_size": 15.1}, "DD-PBE0 against r²SCAN": {"on_each_member's_sign": {"agree": 14, "disagree": 0}, "on_each_pair's_order": {"agree": 79, "disagree": 0, "too_close_to_tell": 12}, "mean_difference": -0.626, "mean_absolute_difference_as_percent_of_the_mean_size": 48.2, "mean_absolute_difference_in_changes_between_members_as_percent_of_their_mean_size": 20.6}, "HISS against r²SCAN": {"on_each_member's_sign": {"agree": 14, "disagree": 0}, "on_each_pair's_order": {"agree": 76, "disagree": 2, "too_close_to_tell": 13}, "mean_difference": -0.594, "mean_absolute_difference_as_percent_of_the_mean_size": 45.8, "mean_absolute_difference_in_changes_between_members_as_percent_of_their_mean_size": 29.5}, "HSE06, relaxed against r²SCAN": {"on_each_member's_sign": {"agree": 14, "disagree": 0}, "on_each_pair's_order": {"agree": 80, "disagree": 0, "too_close_to_tell": 11}, "mean_difference": -0.0964, "mean_absolute_difference_as_percent_of_the_mean_size": 7.5, "mean_absolute_difference_in_changes_between_members_as_percent_of_their_mean_size": 13.8}}}, {"quantity": "the level (0/−1) from the conduction edge, in eV", "methods_and_checks": ["Plane-wave PAW DFT in our DFT code, in periodic amorphous cells of about 72 metal atoms that a learned potential quenched and r²SCAN relaxed. r²SCAN found the structures, and the hybrids are single points there. DD-PBE0 has 1/ε∞ of exact exchange, and HISS is a double range-separated hybrid. Each site is an O that was chosen at random, apart from its cell's others. \"HSE06, relaxed\" is no single point, but has each structure converged again in HSE06. At each charge DFT relaxed starting structures about the site. Where a first round of those gave a form of the wanted sort, with an even number of electrons, a learned potential proposed more. The lowest form of that sort was taken, which needn't be the lowest in the cell. Where hops were searched, it then settled, step by step, into any lower minimum that it reaches with its charge kept, either over less than 0.2 eV or, if that minimum is no hop away, by a way no higher than its lowest hop. The film wasn't annealed about it. At −1 it's the ion N³⁻ at the chosen O's site, or within 2.5 Å of it. At 0 that N has one hole, and at +1 it's bonded to a neighbouring O, wherever the two then lie. A lone N with two holes, or one that is bonded to several O, wasn't searched. A single hole counts as trapped if two atoms have at least 0.45 of its spin in r²SCAN, by Hirshfeld's moments. r²SCAN tends to spread a hole, and to distort the film too little about it. It may find none where a hybrid would, and the hybrids' single points may bind one too weakly. That, or a missed form, would make the correlation energy U too low. A formation energy has the Fermi level at the same method's conduction edge, counts N from ½N₂ and O from ½O₂ at rest, and has Kumagai and Oba's correction for a charge's images. A level (q/q′) is the Fermi level at which those charges' lowest forms tie. Unless they say otherwise, levels are counted from the same method's conduction edge in the perfect cell, with its atoms at rest, so a positive one is in the band. The valence edge is that cell's highest filled level, and a level under it means that the holes would rather be in the band. Two charges' forms may lie at different places, and what is calculated from both then includes the energy of that move. A site that has no such form, as one that traps nothing, has no value. At 30 sites of ten such defects in three compositions, r²SCAN's search was repeated with up to twice the starts and other random shakes. Of their 55 forms, 51 kept their energy within 0.05 eV. The other four differed by 0.3 to 0.5 eV (20 to 35% of r²SCAN's mean gap), two each way, so a search can miss a lower form. In cells four times as large, relaxed again in r²SCAN at the lower cutoff and with no new search, 55 formation energies moved by 0.13 eV, and 39 levels by 0.12 (root mean squares; both about 9% of that gap). Those of charged added O, of two holes and of two trapped electrons moved by up to 0.5. At the same structures, 16 r²SCAN levels differed in VASP by 0.04 eV, and 47 formation energies by 0.08 (root mean squares; 3 and 6% of that gap). From each method's conduction edge, 27 two-electron levels of added O, and of N, F or Cl in an O's place, lay on average 0.60 eV higher in r²SCAN than in the RPA with G₀W₀'s edge, and 0.42 higher in HSE06 (20 and 14% of G₀W₀'s gap). DD-PBE0's and HISS's differed from the RPA's by 2 and 4% of it (root mean squares). No energy or level of this defect in an amorphous film was compared with a measurement, so those and their trends with composition are unchecked. In crystals, the enthalpies of making Zn₃N₂, GaN and InN from their metals' oxides and N₂, with O₂ given off, were compared with measured ones, at 298 K and with r²SCAN's harmonic modes. HSE06's were 8% too low (0.39 eV for each N; a root mean square), which misses our bar of 0.2 eV, DD-PBE0's 8%, r²SCAN's 6% and HISS's 3%. HSE06's changes between metals were off by 22% of the measured changes, within our bar of 50%. In crystalline ZnO, the (0/−1) level's depth under the conduction edge was compared with a measured optical threshold. HSE06's was 45% too shallow (0.95 eV), which misses our bar of 0.3 eV, r²SCAN's 72%, DD-PBE0's 30% and HISS's 27%, though a threshold can overstate a level's depth. There HSE06 puts most of the neutral form's hole on N, as is observed. The level's change between oxides is unchecked. HSE06's gap of amorphous InGaZnO₄ is 21% under measured ones, and DD-PBE0's and HISS's are 8 to 9% over."], "members": [{"member": "cell 1, site 123 (GaZn3)", "r²SCAN": -0.53, "HSE06": -0.95, "DD-PBE0": -1.45, "HISS": -1.26, "HSE06, relaxed": -0.97}, {"member": "cell 1, site 154 (Ga2Zn)", "r²SCAN": -0.87, "HSE06": -1.26, "DD-PBE0": -1.75, "HISS": -1.57, "HSE06, relaxed": -1.28}, {"member": "cell 2, site 131 (Ga2Zn)", "r²SCAN": -1.08, "HSE06": -1.52, "DD-PBE0": -2.03, "HISS": -1.93, "HSE06, relaxed": -1.51}, {"member": "cell 2, site 134 (Zn4)", "r²SCAN": -0.32, "HSE06": -0.68, "DD-PBE0": -1.15, "HISS": -0.96, "HSE06, relaxed": -0.7}, {"member": "cell 3, site 113 (GaZn3)", "r²SCAN": -1.05, "HSE06": -1.61, "DD-PBE0": -2.14, "HISS": -1.98, "HSE06, relaxed": -1.58}, {"member": "cell 3, site 124 (GaZn3)", "r²SCAN": -0.75, "HSE06": -1.11, "DD-PBE0": -1.57, "HISS": -1.33, "HSE06, relaxed": -1.12}, {"member": "cell 4, site 104 (Zn4)", "r²SCAN": -0.76, "HSE06": -1.18, "DD-PBE0": -1.68, "HISS": -1.49, "HSE06, relaxed": -1.2}, {"member": "cell 4, site 120 (Zn4)", "r²SCAN": -0.58, "HSE06": -1.01, "DD-PBE0": -1.49, "HISS": -1.23, "HSE06, relaxed": -1.01}, {"member": "cell 5, site 113 (GaZn2)", "r²SCAN": -0.47, "HSE06": -0.79, "DD-PBE0": -1.24, "HISS": -0.94, "HSE06, relaxed": -0.8}, {"member": "cell 5, site 116 (Ga2Zn)", "r²SCAN": -0.83, "HSE06": -1.22, "DD-PBE0": -1.69, "HISS": -1.46, "HSE06, relaxed": -1.23}, {"member": "cell 6, site 126 (GaZn3)", "r²SCAN": -0.35, "HSE06": -0.74, "DD-PBE0": -1.19, "HISS": -0.94, "HSE06, relaxed": -0.75}, {"member": "cell 6, site 73 (GaZn2)", "r²SCAN": -0.5, "HSE06": -0.83, "DD-PBE0": -1.26, "HISS": -0.98, "HSE06, relaxed": -0.84}, {"member": "cell 7, site 107 (GaZn3)", "r²SCAN": -1.19, "HSE06": -1.74, "DD-PBE0": -2.28, "HISS": -2.13, "HSE06, relaxed": -1.73}, {"member": "cell 7, site 122 (Ga2Zn2)", "r²SCAN": -0.76, "HSE06": -1.2, "DD-PBE0": -1.7, "HISS": -1.53, "HSE06, relaxed": -1.22}], "agreement": {"margin": 0.05, "all methods": {"on_each_member's_sign": {"agree": 14, "disagree": 0}, "on_each_pair's_order": {"agree": 75, "disagree": 1, "too_close_to_tell": 15}}, "HSE06 against r²SCAN": {"on_each_member's_sign": {"agree": 14, "disagree": 0}, "on_each_pair's_order": {"agree": 79, "disagree": 0, "too_close_to_tell": 12}, "mean_difference": -0.414, "mean_absolute_difference_as_percent_of_the_mean_size": 57.8, "mean_absolute_difference_in_changes_between_members_as_percent_of_their_mean_size": 24.5}, "DD-PBE0 against r²SCAN": {"on_each_member's_sign": {"agree": 14, "disagree": 0}, "on_each_pair's_order": {"agree": 78, "disagree": 0, "too_close_to_tell": 13}, "mean_difference": -0.899, "mean_absolute_difference_as_percent_of_the_mean_size": 125.3, "mean_absolute_difference_in_changes_between_members_as_percent_of_their_mean_size": 35.5}, "HISS against r²SCAN": {"on_each_member's_sign": {"agree": 14, "disagree": 0}, "on_each_pair's_order": {"agree": 75, "disagree": 1, "too_close_to_tell": 15}, "mean_difference": -0.692, "mean_absolute_difference_as_percent_of_the_mean_size": 96.5, "mean_absolute_difference_in_changes_between_members_as_percent_of_their_mean_size": 53.3}, "HSE06, relaxed against r²SCAN": {"on_each_member's_sign": {"agree": 14, "disagree": 0}, "on_each_pair's_order": {"agree": 79, "disagree": 0, "too_close_to_tell": 12}, "mean_difference": -0.421, "mean_absolute_difference_as_percent_of_the_mean_size": 58.8, "mean_absolute_difference_in_changes_between_members_as_percent_of_their_mean_size": 21.8}}}, {"quantity": "the level (+1/−1) over the valence edge, in eV", "methods_and_checks": ["Plane-wave PAW DFT in our DFT code, in periodic amorphous cells of about 72 metal atoms that a learned potential quenched and r²SCAN relaxed. r²SCAN found the structures, and the hybrids are single points there. DD-PBE0 has 1/ε∞ of exact exchange, and HISS is a double range-separated hybrid. Each site is an O that was chosen at random, apart from its cell's others. \"HSE06, relaxed\" is no single point, but has each structure converged again in HSE06. At each charge DFT relaxed starting structures about the site. Where a first round of those gave a form of the wanted sort, with an even number of electrons, a learned potential proposed more. The lowest form of that sort was taken, which needn't be the lowest in the cell. Where hops were searched, it then settled, step by step, into any lower minimum that it reaches with its charge kept, either over less than 0.2 eV or, if that minimum is no hop away, by a way no higher than its lowest hop. The film wasn't annealed about it. At −1 it's the ion N³⁻ at the chosen O's site, or within 2.5 Å of it. At 0 that N has one hole, and at +1 it's bonded to a neighbouring O, wherever the two then lie. A lone N with two holes, or one that is bonded to several O, wasn't searched. A single hole counts as trapped if two atoms have at least 0.45 of its spin in r²SCAN, by Hirshfeld's moments. r²SCAN tends to spread a hole, and to distort the film too little about it. It may find none where a hybrid would, and the hybrids' single points may bind one too weakly. That, or a missed form, would make the correlation energy U too low. A formation energy has the Fermi level at the same method's conduction edge, counts N from ½N₂ and O from ½O₂ at rest, and has Kumagai and Oba's correction for a charge's images. A level (q/q′) is the Fermi level at which those charges' lowest forms tie. Unless they say otherwise, levels are counted from the same method's conduction edge in the perfect cell, with its atoms at rest, so a positive one is in the band. The valence edge is that cell's highest filled level, and a level under it means that the holes would rather be in the band. Two charges' forms may lie at different places, and what is calculated from both then includes the energy of that move. A site that has no such form, as one that traps nothing, has no value. At 30 sites of ten such defects in three compositions, r²SCAN's search was repeated with up to twice the starts and other random shakes. Of their 55 forms, 51 kept their energy within 0.05 eV. The other four differed by 0.3 to 0.5 eV (20 to 35% of r²SCAN's mean gap), two each way, so a search can miss a lower form. In cells four times as large, relaxed again in r²SCAN at the lower cutoff and with no new search, 55 formation energies moved by 0.13 eV, and 39 levels by 0.12 (root mean squares; both about 9% of that gap). Those of charged added O, of two holes and of two trapped electrons moved by up to 0.5. At the same structures, 16 r²SCAN levels differed in VASP by 0.04 eV, and 47 formation energies by 0.08 (root mean squares; 3 and 6% of that gap). From each method's conduction edge, 27 two-electron levels of added O, and of N, F or Cl in an O's place, lay on average 0.60 eV higher in r²SCAN than in the RPA with G₀W₀'s edge, and 0.42 higher in HSE06 (20 and 14% of G₀W₀'s gap). DD-PBE0's and HISS's differed from the RPA's by 2 and 4% of it (root mean squares). No energy or level of this defect in an amorphous film was compared with a measurement, so those and their trends with composition are unchecked. In crystals, the enthalpies of making Zn₃N₂, GaN and InN from their metals' oxides and N₂, with O₂ given off, were compared with measured ones, at 298 K and with r²SCAN's harmonic modes. HSE06's were 8% too low (0.39 eV for each N; a root mean square), which misses our bar of 0.2 eV, DD-PBE0's 8%, r²SCAN's 6% and HISS's 3%. HSE06's changes between metals were off by 22% of the measured changes, within our bar of 50%. In crystalline ZnO, the (0/−1) level's depth under the conduction edge was compared with a measured optical threshold. HSE06's was 45% too shallow (0.95 eV), which misses our bar of 0.3 eV, r²SCAN's 72%, DD-PBE0's 30% and HISS's 27%, though a threshold can overstate a level's depth. There HSE06 puts most of the neutral form's hole on N, as is observed. The level's change between oxides is unchecked. HSE06's gap of amorphous InGaZnO₄ is 21% under measured ones, and DD-PBE0's and HISS's are 8 to 9% over."], "members": [{"member": "cell 1, site 123 (GaZn3)", "r²SCAN": 0.95, "HSE06": 1.95, "DD-PBE0": 2.67, "HISS": 2.5, "HSE06, relaxed": 1.97}, {"member": "cell 1, site 154 (Ga2Zn)", "r²SCAN": 0.56, "HSE06": 1.6, "DD-PBE0": 2.31, "HISS": 2.09, "HSE06, relaxed": 1.62}, {"member": "cell 2, site 131 (Ga2Zn)", "r²SCAN": 0.29, "HSE06": 1.22, "DD-PBE0": 1.91, "HISS": 1.7, "HSE06, relaxed": 1.24}, {"member": "cell 2, site 134 (Zn4)", "r²SCAN": 0.74, "HSE06": 1.74, "DD-PBE0": 2.47, "HISS": 2.32, "HSE06, relaxed": 1.76}, {"member": "cell 3, site 113 (GaZn3)", "r²SCAN": 0.19, "HSE06": 1.16, "DD-PBE0": 1.86, "HISS": 1.65, "HSE06, relaxed": 1.18}, {"member": "cell 3, site 124 (GaZn3)", "r²SCAN": 0.11, "HSE06": 1.11, "DD-PBE0": 1.83, "HISS": 1.69, "HSE06, relaxed": 1.12}, {"member": "cell 4, site 104 (Zn4)", "r²SCAN": 0.57, "HSE06": 1.55, "DD-PBE0": 2.26, "HISS": 2.07, "HSE06, relaxed": 1.57}, {"member": "cell 4, site 120 (Zn4)", "r²SCAN": 0.48, "HSE06": 1.41, "DD-PBE0": 2.11, "HISS": 1.95, "HSE06, relaxed": 1.44}, {"member": "cell 5, site 113 (GaZn2)", "r²SCAN": 0.93, "HSE06": 1.92, "DD-PBE0": 2.63, "HISS": 2.46, "HSE06, relaxed": 1.94}, {"member": "cell 5, site 116 (Ga2Zn)", "r²SCAN": 0.41, "HSE06": 1.36, "DD-PBE0": 2.04, "HISS": 1.84, "HSE06, relaxed": 1.38}, {"member": "cell 6, site 126 (GaZn3)", "r²SCAN": 0.64, "HSE06": 1.6, "DD-PBE0": 2.29, "HISS": 2.06, "HSE06, relaxed": 1.6}, {"member": "cell 6, site 73 (GaZn2)", "r²SCAN": 0.42, "HSE06": 1.41, "DD-PBE0": 2.14, "HISS": 1.99, "HSE06, relaxed": 1.42}, {"member": "cell 7, site 107 (GaZn3)", "r²SCAN": 0.27, "HSE06": 1.19, "DD-PBE0": 1.87, "HISS": 1.63, "HSE06, relaxed": 1.22}, {"member": "cell 7, site 122 (Ga2Zn2)", "r²SCAN": 0.95, "HSE06": 1.88, "DD-PBE0": 2.57, "HISS": 2.33, "HSE06, relaxed": 1.89}], "agreement": {"margin": 0.05, "all methods": {"on_each_member's_sign": {"agree": 14, "disagree": 0}, "on_each_pair's_order": {"agree": 75, "disagree": 1, "too_close_to_tell": 15}}, "HSE06 against r²SCAN": {"on_each_member's_sign": {"agree": 14, "disagree": 0}, "on_each_pair's_order": {"agree": 79, "disagree": 0, "too_close_to_tell": 12}, "mean_difference": 0.971, "mean_absolute_difference_as_percent_of_the_mean_size": 181.0, "mean_absolute_difference_in_changes_between_members_as_percent_of_their_mean_size": 12.5}, "DD-PBE0 against r²SCAN": {"on_each_member's_sign": {"agree": 14, "disagree": 0}, "on_each_pair's_order": {"agree": 78, "disagree": 0, "too_close_to_tell": 13}, "mean_difference": 1.68, "mean_absolute_difference_as_percent_of_the_mean_size": 312.3, "mean_absolute_difference_in_changes_between_members_as_percent_of_their_mean_size": 17.7}, "HISS against r²SCAN": {"on_each_member's_sign": {"agree": 14, "disagree": 0}, "on_each_pair's_order": {"agree": 76, "disagree": 1, "too_close_to_tell": 14}, "mean_difference": 1.48, "mean_absolute_difference_as_percent_of_the_mean_size": 276.6, "mean_absolute_difference_in_changes_between_members_as_percent_of_their_mean_size": 27.1}, "HSE06, relaxed against r²SCAN": {"on_each_member's_sign": {"agree": 14, "disagree": 0}, "on_each_pair's_order": {"agree": 81, "disagree": 0, "too_close_to_tell": 10}, "mean_difference": 0.989, "mean_absolute_difference_as_percent_of_the_mean_size": 184.3, "mean_absolute_difference_in_changes_between_members_as_percent_of_their_mean_size": 12.2}}}, {"quantity": "the level (+1/0) over the valence edge, in eV", "methods_and_checks": ["Plane-wave PAW DFT in our DFT code, in periodic amorphous cells of about 72 metal atoms that a learned potential quenched and r²SCAN relaxed. r²SCAN found the structures, and the hybrids are single points there. DD-PBE0 has 1/ε∞ of exact exchange, and HISS is a double range-separated hybrid. Each site is an O that was chosen at random, apart from its cell's others. \"HSE06, relaxed\" is no single point, but has each structure converged again in HSE06. At each charge DFT relaxed starting structures about the site. Where a first round of those gave a form of the wanted sort, with an even number of electrons, a learned potential proposed more. The lowest form of that sort was taken, which needn't be the lowest in the cell. Where hops were searched, it then settled, step by step, into any lower minimum that it reaches with its charge kept, either over less than 0.2 eV or, if that minimum is no hop away, by a way no higher than its lowest hop. The film wasn't annealed about it. At −1 it's the ion N³⁻ at the chosen O's site, or within 2.5 Å of it. At 0 that N has one hole, and at +1 it's bonded to a neighbouring O, wherever the two then lie. A lone N with two holes, or one that is bonded to several O, wasn't searched. A single hole counts as trapped if two atoms have at least 0.45 of its spin in r²SCAN, by Hirshfeld's moments. r²SCAN tends to spread a hole, and to distort the film too little about it. It may find none where a hybrid would, and the hybrids' single points may bind one too weakly. That, or a missed form, would make the correlation energy U too low. A formation energy has the Fermi level at the same method's conduction edge, counts N from ½N₂ and O from ½O₂ at rest, and has Kumagai and Oba's correction for a charge's images. A level (q/q′) is the Fermi level at which those charges' lowest forms tie. Unless they say otherwise, levels are counted from the same method's conduction edge in the perfect cell, with its atoms at rest, so a positive one is in the band. The valence edge is that cell's highest filled level, and a level under it means that the holes would rather be in the band. Two charges' forms may lie at different places, and what is calculated from both then includes the energy of that move. A site that has no such form, as one that traps nothing, has no value. At 30 sites of ten such defects in three compositions, r²SCAN's search was repeated with up to twice the starts and other random shakes. Of their 55 forms, 51 kept their energy within 0.05 eV. The other four differed by 0.3 to 0.5 eV (20 to 35% of r²SCAN's mean gap), two each way, so a search can miss a lower form. In cells four times as large, relaxed again in r²SCAN at the lower cutoff and with no new search, 55 formation energies moved by 0.13 eV, and 39 levels by 0.12 (root mean squares; both about 9% of that gap). Those of charged added O, of two holes and of two trapped electrons moved by up to 0.5. At the same structures, 16 r²SCAN levels differed in VASP by 0.04 eV, and 47 formation energies by 0.08 (root mean squares; 3 and 6% of that gap). From each method's conduction edge, 27 two-electron levels of added O, and of N, F or Cl in an O's place, lay on average 0.60 eV higher in r²SCAN than in the RPA with G₀W₀'s edge, and 0.42 higher in HSE06 (20 and 14% of G₀W₀'s gap). DD-PBE0's and HISS's differed from the RPA's by 2 and 4% of it (root mean squares). No energy or level of this defect in an amorphous film was compared with a measurement, so those and their trends with composition are unchecked. In crystals, the enthalpies of making Zn₃N₂, GaN and InN from their metals' oxides and N₂, with O₂ given off, were compared with measured ones, at 298 K and with r²SCAN's harmonic modes. HSE06's were 8% too low (0.39 eV for each N; a root mean square), which misses our bar of 0.2 eV, DD-PBE0's 8%, r²SCAN's 6% and HISS's 3%. HSE06's changes between metals were off by 22% of the measured changes, within our bar of 50%. In crystalline ZnO, the (0/−1) level's depth under the conduction edge was compared with a measured optical threshold. HSE06's was 45% too shallow (0.95 eV), which misses our bar of 0.3 eV, r²SCAN's 72%, DD-PBE0's 30% and HISS's 27%, though a threshold can overstate a level's depth. There HSE06 puts most of the neutral form's hole on N, as is observed. The level's change between oxides is unchecked. HSE06's gap of amorphous InGaZnO₄ is 21% under measured ones, and DD-PBE0's and HISS's are 8 to 9% over."], "members": [{"member": "cell 1, site 123 (GaZn3)", "r²SCAN": 0.89, "HSE06": 2.06, "DD-PBE0": 2.77, "HISS": 2.54, "HSE06, relaxed": 2.08}, {"member": "cell 1, site 154 (Ga2Zn)", "r²SCAN": 0.44, "HSE06": 1.66, "DD-PBE0": 2.35, "HISS": 2.03, "HSE06, relaxed": 1.68}, {"member": "cell 2, site 131 (Ga2Zn)", "r²SCAN": 0.11, "HSE06": 1.2, "DD-PBE0": 1.88, "HISS": 1.64, "HSE06, relaxed": 1.2}, {"member": "cell 2, site 134 (Zn4)", "r²SCAN": 0.25, "HSE06": 1.41, "DD-PBE0": 2.12, "HISS": 1.9, "HSE06, relaxed": 1.43}, {"member": "cell 3, site 113 (GaZn3)", "r²SCAN": 0.09, "HSE06": 1.37, "DD-PBE0": 2.09, "HISS": 1.84, "HSE06, relaxed": 1.35}, {"member": "cell 3, site 124 (GaZn3)", "r²SCAN": -0.37, "HSE06": 0.76, "DD-PBE0": 1.45, "HISS": 1.25, "HSE06, relaxed": 0.77}, {"member": "cell 4, site 104 (Zn4)", "r²SCAN": 0.21, "HSE06": 1.36, "DD-PBE0": 2.07, "HISS": 1.81, "HSE06, relaxed": 1.38}, {"member": "cell 4, site 120 (Zn4)", "r²SCAN": -0.14, "HSE06": 0.92, "DD-PBE0": 1.58, "HISS": 1.3, "HSE06, relaxed": 0.94}, {"member": "cell 5, site 113 (GaZn2)", "r²SCAN": 0.77, "HSE06": 1.86, "DD-PBE0": 2.51, "HISS": 2.2, "HSE06, relaxed": 1.88}, {"member": "cell 5, site 116 (Ga2Zn)", "r²SCAN": 0.09, "HSE06": 1.17, "DD-PBE0": 1.8, "HISS": 1.48, "HSE06, relaxed": 1.2}, {"member": "cell 6, site 126 (GaZn3)", "r²SCAN": 0.09, "HSE06": 1.17, "DD-PBE0": 1.79, "HISS": 1.4, "HSE06, relaxed": 1.17}, {"member": "cell 6, site 73 (GaZn2)", "r²SCAN": -0.21, "HSE06": 0.89, "DD-PBE0": 1.57, "HISS": 1.3, "HSE06, relaxed": 0.9}, {"member": "cell 7, site 107 (GaZn3)", "r²SCAN": 0.15, "HSE06": 1.34, "DD-PBE0": 2.02, "HISS": 1.69, "HSE06, relaxed": 1.36}, {"member": "cell 7, site 122 (Ga2Zn2)", "r²SCAN": 1.08, "HSE06": 2.18, "DD-PBE0": 2.84, "HISS": 2.5, "HSE06, relaxed": 2.17}], "agreement": {"margin": 0.05, "all methods": {"on_each_member's_sign": {"agree": 11, "disagree": 3}, "on_each_pair's_order": {"agree": 75, "disagree": 1, "too_close_to_tell": 15}}, "HSE06 against r²SCAN": {"on_each_member's_sign": {"agree": 11, "disagree": 3}, "on_each_pair's_order": {"agree": 78, "disagree": 0, "too_close_to_tell": 13}, "mean_difference": 1.14, "mean_absolute_difference_as_percent_of_the_mean_size": 325.2, "mean_absolute_difference_in_changes_between_members_as_percent_of_their_mean_size": 15.1}, "DD-PBE0 against r²SCAN": {"on_each_member's_sign": {"agree": 11, "disagree": 3}, "on_each_pair's_order": {"agree": 78, "disagree": 1, "too_close_to_tell": 12}, "mean_difference": 1.81, "mean_absolute_difference_as_percent_of_the_mean_size": 519.2, "mean_absolute_difference_in_changes_between_members_as_percent_of_their_mean_size": 21.8}, "HISS against r²SCAN": {"on_each_member's_sign": {"agree": 11, "disagree": 3}, "on_each_pair's_order": {"agree": 77, "disagree": 1, "too_close_to_tell": 13}, "mean_difference": 1.53, "mean_absolute_difference_as_percent_of_the_mean_size": 438.2, "mean_absolute_difference_in_changes_between_members_as_percent_of_their_mean_size": 30.5}, "HSE06, relaxed against r²SCAN": {"on_each_member's_sign": {"agree": 11, "disagree": 3}, "on_each_pair's_order": {"agree": 79, "disagree": 0, "too_close_to_tell": 12}, "mean_difference": 1.15, "mean_absolute_difference_as_percent_of_the_mean_size": 328.4, "mean_absolute_difference_in_changes_between_members_as_percent_of_their_mean_size": 15.1}}}, {"quantity": "the level (0/−1) over the valence edge, in eV", "methods_and_checks": ["Plane-wave PAW DFT in our DFT code, in periodic amorphous cells of about 72 metal atoms that a learned potential quenched and r²SCAN relaxed. r²SCAN found the structures, and the hybrids are single points there. DD-PBE0 has 1/ε∞ of exact exchange, and HISS is a double range-separated hybrid. Each site is an O that was chosen at random, apart from its cell's others. \"HSE06, relaxed\" is no single point, but has each structure converged again in HSE06. At each charge DFT relaxed starting structures about the site. Where a first round of those gave a form of the wanted sort, with an even number of electrons, a learned potential proposed more. The lowest form of that sort was taken, which needn't be the lowest in the cell. Where hops were searched, it then settled, step by step, into any lower minimum that it reaches with its charge kept, either over less than 0.2 eV or, if that minimum is no hop away, by a way no higher than its lowest hop. The film wasn't annealed about it. At −1 it's the ion N³⁻ at the chosen O's site, or within 2.5 Å of it. At 0 that N has one hole, and at +1 it's bonded to a neighbouring O, wherever the two then lie. A lone N with two holes, or one that is bonded to several O, wasn't searched. A single hole counts as trapped if two atoms have at least 0.45 of its spin in r²SCAN, by Hirshfeld's moments. r²SCAN tends to spread a hole, and to distort the film too little about it. It may find none where a hybrid would, and the hybrids' single points may bind one too weakly. That, or a missed form, would make the correlation energy U too low. A formation energy has the Fermi level at the same method's conduction edge, counts N from ½N₂ and O from ½O₂ at rest, and has Kumagai and Oba's correction for a charge's images. A level (q/q′) is the Fermi level at which those charges' lowest forms tie. Unless they say otherwise, levels are counted from the same method's conduction edge in the perfect cell, with its atoms at rest, so a positive one is in the band. The valence edge is that cell's highest filled level, and a level under it means that the holes would rather be in the band. Two charges' forms may lie at different places, and what is calculated from both then includes the energy of that move. A site that has no such form, as one that traps nothing, has no value. At 30 sites of ten such defects in three compositions, r²SCAN's search was repeated with up to twice the starts and other random shakes. Of their 55 forms, 51 kept their energy within 0.05 eV. The other four differed by 0.3 to 0.5 eV (20 to 35% of r²SCAN's mean gap), two each way, so a search can miss a lower form. In cells four times as large, relaxed again in r²SCAN at the lower cutoff and with no new search, 55 formation energies moved by 0.13 eV, and 39 levels by 0.12 (root mean squares; both about 9% of that gap). Those of charged added O, of two holes and of two trapped electrons moved by up to 0.5. At the same structures, 16 r²SCAN levels differed in VASP by 0.04 eV, and 47 formation energies by 0.08 (root mean squares; 3 and 6% of that gap). From each method's conduction edge, 27 two-electron levels of added O, and of N, F or Cl in an O's place, lay on average 0.60 eV higher in r²SCAN than in the RPA with G₀W₀'s edge, and 0.42 higher in HSE06 (20 and 14% of G₀W₀'s gap). DD-PBE0's and HISS's differed from the RPA's by 2 and 4% of it (root mean squares). No energy or level of this defect in an amorphous film was compared with a measurement, so those and their trends with composition are unchecked. In crystals, the enthalpies of making Zn₃N₂, GaN and InN from their metals' oxides and N₂, with O₂ given off, were compared with measured ones, at 298 K and with r²SCAN's harmonic modes. HSE06's were 8% too low (0.39 eV for each N; a root mean square), which misses our bar of 0.2 eV, DD-PBE0's 8%, r²SCAN's 6% and HISS's 3%. HSE06's changes between metals were off by 22% of the measured changes, within our bar of 50%. In crystalline ZnO, the (0/−1) level's depth under the conduction edge was compared with a measured optical threshold. HSE06's was 45% too shallow (0.95 eV), which misses our bar of 0.3 eV, r²SCAN's 72%, DD-PBE0's 30% and HISS's 27%, though a threshold can overstate a level's depth. There HSE06 puts most of the neutral form's hole on N, as is observed. The level's change between oxides is unchecked. HSE06's gap of amorphous InGaZnO₄ is 21% under measured ones, and DD-PBE0's and HISS's are 8 to 9% over."], "members": [{"member": "cell 1, site 123 (GaZn3)", "r²SCAN": 1.01, "HSE06": 1.84, "DD-PBE0": 2.58, "HISS": 2.45, "HSE06, relaxed": 1.86}, {"member": "cell 1, site 154 (Ga2Zn)", "r²SCAN": 0.67, "HSE06": 1.54, "DD-PBE0": 2.27, "HISS": 2.14, "HSE06, relaxed": 1.55}, {"member": "cell 2, site 131 (Ga2Zn)", "r²SCAN": 0.48, "HSE06": 1.24, "DD-PBE0": 1.94, "HISS": 1.76, "HSE06, relaxed": 1.28}, {"member": "cell 2, site 134 (Zn4)", "r²SCAN": 1.24, "HSE06": 2.07, "DD-PBE0": 2.83, "HISS": 2.74, "HSE06, relaxed": 2.09}, {"member": "cell 3, site 113 (GaZn3)", "r²SCAN": 0.29, "HSE06": 0.95, "DD-PBE0": 1.64, "HISS": 1.47, "HSE06, relaxed": 1.01}, {"member": "cell 3, site 124 (GaZn3)", "r²SCAN": 0.59, "HSE06": 1.45, "DD-PBE0": 2.2, "HISS": 2.12, "HSE06, relaxed": 1.47}, {"member": "cell 4, site 104 (Zn4)", "r²SCAN": 0.93, "HSE06": 1.73, "DD-PBE0": 2.46, "HISS": 2.32, "HSE06, relaxed": 1.75}, {"member": "cell 4, site 120 (Zn4)", "r²SCAN": 1.11, "HSE06": 1.91, "DD-PBE0": 2.65, "HISS": 2.59, "HSE06, relaxed": 1.93}, {"member": "cell 5, site 113 (GaZn2)", "r²SCAN": 1.08, "HSE06": 1.98, "DD-PBE0": 2.75, "HISS": 2.72, "HSE06, relaxed": 1.99}, {"member": "cell 5, site 116 (Ga2Zn)", "r²SCAN": 0.73, "HSE06": 1.55, "DD-PBE0": 2.29, "HISS": 2.2, "HSE06, relaxed": 1.56}, {"member": "cell 6, site 126 (GaZn3)", "r²SCAN": 1.19, "HSE06": 2.03, "DD-PBE0": 2.79, "HISS": 2.72, "HSE06, relaxed": 2.03}, {"member": "cell 6, site 73 (GaZn2)", "r²SCAN": 1.04, "HSE06": 1.94, "DD-PBE0": 2.72, "HISS": 2.68, "HSE06, relaxed": 1.93}, {"member": "cell 7, site 107 (GaZn3)", "r²SCAN": 0.39, "HSE06": 1.05, "DD-PBE0": 1.73, "HISS": 1.56, "HSE06, relaxed": 1.08}, {"member": "cell 7, site 122 (Ga2Zn2)", "r²SCAN": 0.82, "HSE06": 1.59, "DD-PBE0": 2.3, "HISS": 2.17, "HSE06, relaxed": 1.6}], "agreement": {"margin": 0.05, "all methods": {"on_each_member's_sign": {"agree": 14, "disagree": 0}, "on_each_pair's_order": {"agree": 78, "disagree": 1, "too_close_to_tell": 12}}, "HSE06 against r²SCAN": {"on_each_member's_sign": {"agree": 14, "disagree": 0}, "on_each_pair's_order": {"agree": 82, "disagree": 0, "too_close_to_tell": 9}, "mean_difference": 0.807, "mean_absolute_difference_as_percent_of_the_mean_size": 97.7, "mean_absolute_difference_in_changes_between_members_as_percent_of_their_mean_size": 23.2}, "DD-PBE0 against r²SCAN": {"on_each_member's_sign": {"agree": 14, "disagree": 0}, "on_each_pair's_order": {"agree": 82, "disagree": 1, "too_close_to_tell": 8}, "mean_difference": 1.54, "mean_absolute_difference_as_percent_of_the_mean_size": 186.5, "mean_absolute_difference_in_changes_between_members_as_percent_of_their_mean_size": 32.2}, "HISS against r²SCAN": {"on_each_member's_sign": {"agree": 14, "disagree": 0}, "on_each_pair's_order": {"agree": 79, "disagree": 1, "too_close_to_tell": 11}, "mean_difference": 1.43, "mean_absolute_difference_as_percent_of_the_mean_size": 173.5, "mean_absolute_difference_in_changes_between_members_as_percent_of_their_mean_size": 46.4}, "HSE06, relaxed against r²SCAN": {"on_each_member's_sign": {"agree": 14, "disagree": 0}, "on_each_pair's_order": {"agree": 82, "disagree": 0, "too_close_to_tell": 9}, "mean_difference": 0.826, "mean_absolute_difference_as_percent_of_the_mean_size": 99.9, "mean_absolute_difference_in_changes_between_members_as_percent_of_their_mean_size": 19.5}}}, {"quantity": "the correlation energy U, which is the second electron's level less the first's, in eV", "methods_and_checks": ["Plane-wave PAW DFT in our DFT code, in periodic amorphous cells of about 72 metal atoms that a learned potential quenched and r²SCAN relaxed. r²SCAN found the structures, and the hybrids are single points there. DD-PBE0 has 1/ε∞ of exact exchange, and HISS is a double range-separated hybrid. Each site is an O that was chosen at random, apart from its cell's others. \"HSE06, relaxed\" is no single point, but has each structure converged again in HSE06. At each charge DFT relaxed starting structures about the site. Where a first round of those gave a form of the wanted sort, with an even number of electrons, a learned potential proposed more. The lowest form of that sort was taken, which needn't be the lowest in the cell. Where hops were searched, it then settled, step by step, into any lower minimum that it reaches with its charge kept, either over less than 0.2 eV or, if that minimum is no hop away, by a way no higher than its lowest hop. The film wasn't annealed about it. At −1 it's the ion N³⁻ at the chosen O's site, or within 2.5 Å of it. At 0 that N has one hole, and at +1 it's bonded to a neighbouring O, wherever the two then lie. A lone N with two holes, or one that is bonded to several O, wasn't searched. A single hole counts as trapped if two atoms have at least 0.45 of its spin in r²SCAN, by Hirshfeld's moments. r²SCAN tends to spread a hole, and to distort the film too little about it. It may find none where a hybrid would, and the hybrids' single points may bind one too weakly. That, or a missed form, would make the correlation energy U too low. A formation energy has the Fermi level at the same method's conduction edge, counts N from ½N₂ and O from ½O₂ at rest, and has Kumagai and Oba's correction for a charge's images. A level (q/q′) is the Fermi level at which those charges' lowest forms tie. Unless they say otherwise, levels are counted from the same method's conduction edge in the perfect cell, with its atoms at rest, so a positive one is in the band. The valence edge is that cell's highest filled level, and a level under it means that the holes would rather be in the band. Two charges' forms may lie at different places, and what is calculated from both then includes the energy of that move. A site that has no such form, as one that traps nothing, has no value. At 30 sites of ten such defects in three compositions, r²SCAN's search was repeated with up to twice the starts and other random shakes. Of their 55 forms, 51 kept their energy within 0.05 eV. The other four differed by 0.3 to 0.5 eV (20 to 35% of r²SCAN's mean gap), two each way, so a search can miss a lower form. In cells four times as large, relaxed again in r²SCAN at the lower cutoff and with no new search, 55 formation energies moved by 0.13 eV, and 39 levels by 0.12 (root mean squares; both about 9% of that gap). Those of charged added O, of two holes and of two trapped electrons moved by up to 0.5. At the same structures, 16 r²SCAN levels differed in VASP by 0.04 eV, and 47 formation energies by 0.08 (root mean squares; 3 and 6% of that gap). From each method's conduction edge, 27 two-electron levels of added O, and of N, F or Cl in an O's place, lay on average 0.60 eV higher in r²SCAN than in the RPA with G₀W₀'s edge, and 0.42 higher in HSE06 (20 and 14% of G₀W₀'s gap). DD-PBE0's and HISS's differed from the RPA's by 2 and 4% of it (root mean squares). No energy or level of this defect in an amorphous film was compared with a measurement, so those and their trends with composition are unchecked. In crystals, the enthalpies of making Zn₃N₂, GaN and InN from their metals' oxides and N₂, with O₂ given off, were compared with measured ones, at 298 K and with r²SCAN's harmonic modes. HSE06's were 8% too low (0.39 eV for each N; a root mean square), which misses our bar of 0.2 eV, DD-PBE0's 8%, r²SCAN's 6% and HISS's 3%. HSE06's changes between metals were off by 22% of the measured changes, within our bar of 50%. In crystalline ZnO, the (0/−1) level's depth under the conduction edge was compared with a measured optical threshold. HSE06's was 45% too shallow (0.95 eV), which misses our bar of 0.3 eV, r²SCAN's 72%, DD-PBE0's 30% and HISS's 27%, though a threshold can overstate a level's depth. There HSE06 puts most of the neutral form's hole on N, as is observed. The level's change between oxides is unchecked. HSE06's gap of amorphous InGaZnO₄ is 21% under measured ones, and DD-PBE0's and HISS's are 8 to 9% over."], "members": [{"member": "cell 1, site 123 (GaZn3)", "r²SCAN": 0.12, "HSE06": -0.22, "DD-PBE0": -0.19, "HISS": -0.1, "HSE06, relaxed": -0.23}, {"member": "cell 1, site 154 (Ga2Zn)", "r²SCAN": 0.23, "HSE06": -0.13, "DD-PBE0": -0.08, "HISS": 0.11, "HSE06, relaxed": -0.13}, {"member": "cell 2, site 131 (Ga2Zn)", "r²SCAN": 0.37, "HSE06": 0.04, "DD-PBE0": 0.06, "HISS": 0.11, "HSE06, relaxed": 0.08}, {"member": "cell 2, site 134 (Zn4)", "r²SCAN": 0.99, "HSE06": 0.66, "DD-PBE0": 0.71, "HISS": 0.84, "HSE06, relaxed": 0.66}, {"member": "cell 3, site 113 (GaZn3)", "r²SCAN": 0.2, "HSE06": -0.42, "DD-PBE0": -0.45, "HISS": -0.37, "HSE06, relaxed": -0.34}, {"member": "cell 3, site 124 (GaZn3)", "r²SCAN": 0.96, "HSE06": 0.68, "DD-PBE0": 0.75, "HISS": 0.87, "HSE06, relaxed": 0.69}, {"member": "cell 4, site 104 (Zn4)", "r²SCAN": 0.71, "HSE06": 0.37, "DD-PBE0": 0.39, "HISS": 0.51, "HSE06, relaxed": 0.37}, {"member": "cell 4, site 120 (Zn4)", "r²SCAN": 1.26, "HSE06": 1.0, "DD-PBE0": 1.08, "HISS": 1.29, "HSE06, relaxed": 1.0}, {"member": "cell 5, site 113 (GaZn2)", "r²SCAN": 0.31, "HSE06": 0.12, "DD-PBE0": 0.23, "HISS": 0.53, "HSE06, relaxed": 0.11}, {"member": "cell 5, site 116 (Ga2Zn)", "r²SCAN": 0.63, "HSE06": 0.38, "DD-PBE0": 0.49, "HISS": 0.72, "HSE06, relaxed": 0.36}, {"member": "cell 6, site 126 (GaZn3)", "r²SCAN": 1.1, "HSE06": 0.86, "DD-PBE0": 1.01, "HISS": 1.32, "HSE06, relaxed": 0.86}, {"member": "cell 6, site 73 (GaZn2)", "r²SCAN": 1.25, "HSE06": 1.05, "DD-PBE0": 1.15, "HISS": 1.38, "HSE06, relaxed": 1.03}, {"member": "cell 7, site 107 (GaZn3)", "r²SCAN": 0.24, "HSE06": -0.29, "DD-PBE0": -0.29, "HISS": -0.12, "HSE06, relaxed": -0.28}, {"member": "cell 7, site 122 (Ga2Zn2)", "r²SCAN": -0.26, "HSE06": -0.59, "DD-PBE0": -0.53, "HISS": -0.33, "HSE06, relaxed": -0.57}], "agreement": {"margin": 0.05, "all methods": {"on_each_member's_sign": {"agree": 9, "disagree": 4, "too_close_to_tell": 1}, "on_each_pair's_order": {"agree": 78, "disagree": 4, "too_close_to_tell": 9}}, "HSE06 against r²SCAN": {"on_each_member's_sign": {"agree": 9, "disagree": 4, "too_close_to_tell": 1}, "on_each_pair's_order": {"agree": 82, "disagree": 3, "too_close_to_tell": 6}, "mean_difference": -0.329, "mean_absolute_difference_as_percent_of_the_mean_size": 53.3, "mean_absolute_difference_in_changes_between_members_as_percent_of_their_mean_size": 22.7}, "DD-PBE0 against r²SCAN": {"on_each_member's_sign": {"agree": 10, "disagree": 4}, "on_each_pair's_order": {"agree": 82, "disagree": 4, "too_close_to_tell": 5}, "mean_difference": -0.27, "mean_absolute_difference_as_percent_of_the_mean_size": 43.8, "mean_absolute_difference_in_changes_between_members_as_percent_of_their_mean_size": 32.3}, "HISS against r²SCAN": {"on_each_member's_sign": {"agree": 11, "disagree": 3}, "on_each_pair's_order": {"agree": 78, "disagree": 3, "too_close_to_tell": 10}, "mean_difference": -0.0964, "mean_absolute_difference_as_percent_of_the_mean_size": 31.6, "mean_absolute_difference_in_changes_between_members_as_percent_of_their_mean_size": 46.9}, "HSE06, relaxed against r²SCAN": {"on_each_member's_sign": {"agree": 10, "disagree": 4}, "on_each_pair's_order": {"agree": 82, "disagree": 1, "too_close_to_tell": 8}, "mean_difference": -0.321, "mean_absolute_difference_as_percent_of_the_mean_size": 52.1, "mean_absolute_difference_in_changes_between_members_as_percent_of_their_mean_size": 19.7}}}, {"quantity": "the formation energy at charge +1, in eV", "methods_and_checks": ["Plane-wave PAW DFT in our DFT code, in periodic amorphous cells of about 72 metal atoms that a learned potential quenched and r²SCAN relaxed. r²SCAN found the structures, and the hybrids are single points there. DD-PBE0 has 1/ε∞ of exact exchange, and HISS is a double range-separated hybrid. Each site is an O that was chosen at random, apart from its cell's others. \"HSE06, relaxed\" is no single point, but has each structure converged again in HSE06. At each charge DFT relaxed starting structures about the site. Where a first round of those gave a form of the wanted sort, with an even number of electrons, a learned potential proposed more. The lowest form of that sort was taken, which needn't be the lowest in the cell. Where hops were searched, it then settled, step by step, into any lower minimum that it reaches with its charge kept, either over less than 0.2 eV or, if that minimum is no hop away, by a way no higher than its lowest hop. The film wasn't annealed about it. At −1 it's the ion N³⁻ at the chosen O's site, or within 2.5 Å of it. At 0 that N has one hole, and at +1 it's bonded to a neighbouring O, wherever the two then lie. A lone N with two holes, or one that is bonded to several O, wasn't searched. A single hole counts as trapped if two atoms have at least 0.45 of its spin in r²SCAN, by Hirshfeld's moments. r²SCAN tends to spread a hole, and to distort the film too little about it. It may find none where a hybrid would, and the hybrids' single points may bind one too weakly. That, or a missed form, would make the correlation energy U too low. A formation energy has the Fermi level at the same method's conduction edge, counts N from ½N₂ and O from ½O₂ at rest, and has Kumagai and Oba's correction for a charge's images. A level (q/q′) is the Fermi level at which those charges' lowest forms tie. Unless they say otherwise, levels are counted from the same method's conduction edge in the perfect cell, with its atoms at rest, so a positive one is in the band. The valence edge is that cell's highest filled level, and a level under it means that the holes would rather be in the band. Two charges' forms may lie at different places, and what is calculated from both then includes the energy of that move. A site that has no such form, as one that traps nothing, has no value. At 30 sites of ten such defects in three compositions, r²SCAN's search was repeated with up to twice the starts and other random shakes. Of their 55 forms, 51 kept their energy within 0.05 eV. The other four differed by 0.3 to 0.5 eV (20 to 35% of r²SCAN's mean gap), two each way, so a search can miss a lower form. In cells four times as large, relaxed again in r²SCAN at the lower cutoff and with no new search, 55 formation energies moved by 0.13 eV, and 39 levels by 0.12 (root mean squares; both about 9% of that gap). Those of charged added O, of two holes and of two trapped electrons moved by up to 0.5. At the same structures, 16 r²SCAN levels differed in VASP by 0.04 eV, and 47 formation energies by 0.08 (root mean squares; 3 and 6% of that gap). From each method's conduction edge, 27 two-electron levels of added O, and of N, F or Cl in an O's place, lay on average 0.60 eV higher in r²SCAN than in the RPA with G₀W₀'s edge, and 0.42 higher in HSE06 (20 and 14% of G₀W₀'s gap). DD-PBE0's and HISS's differed from the RPA's by 2 and 4% of it (root mean squares). No energy or level of this defect in an amorphous film was compared with a measurement, so those and their trends with composition are unchecked. In crystals, the enthalpies of making Zn₃N₂, GaN and InN from their metals' oxides and N₂, with O₂ given off, were compared with measured ones, at 298 K and with r²SCAN's harmonic modes. HSE06's were 8% too low (0.39 eV for each N; a root mean square), which misses our bar of 0.2 eV, DD-PBE0's 8%, r²SCAN's 6% and HISS's 3%. HSE06's changes between metals were off by 22% of the measured changes, within our bar of 50%. In crystalline ZnO, the (0/−1) level's depth under the conduction edge was compared with a measured optical threshold. HSE06's was 45% too shallow (0.95 eV), which misses our bar of 0.3 eV, r²SCAN's 72%, DD-PBE0's 30% and HISS's 27%, though a threshold can overstate a level's depth. There HSE06 puts most of the neutral form's hole on N, as is observed. The level's change between oxides is unchecked. HSE06's gap of amorphous InGaZnO₄ is 21% under measured ones, and DD-PBE0's and HISS's are 8 to 9% over."], "members": [{"member": "cell 1, site 123 (GaZn3)", "r²SCAN": 5.25, "HSE06": 5.48, "DD-PBE0": 6.01, "HISS": 5.97, "HSE06, relaxed": 5.48}, {"member": "cell 1, site 154 (Ga2Zn)", "r²SCAN": 5.47, "HSE06": 5.64, "DD-PBE0": 6.2, "HISS": 6.26, "HSE06, relaxed": 5.64}, {"member": "cell 2, site 131 (Ga2Zn)", "r²SCAN": 6.07, "HSE06": 6.32, "DD-PBE0": 6.9, "HISS": 6.95, "HSE06, relaxed": 6.32}, {"member": "cell 2, site 134 (Zn4)", "r²SCAN": 5.58, "HSE06": 5.76, "DD-PBE0": 6.3, "HISS": 6.3, "HSE06, relaxed": 5.76}, {"member": "cell 3, site 113 (GaZn3)", "r²SCAN": 5.58, "HSE06": 5.83, "DD-PBE0": 6.41, "HISS": 6.46, "HSE06, relaxed": 5.83}, {"member": "cell 3, site 124 (GaZn3)", "r²SCAN": 5.84, "HSE06": 6.03, "DD-PBE0": 6.57, "HISS": 6.51, "HSE06, relaxed": 6.04}, {"member": "cell 4, site 104 (Zn4)", "r²SCAN": 6.14, "HSE06": 6.38, "DD-PBE0": 6.94, "HISS": 6.94, "HSE06, relaxed": 6.38}, {"member": "cell 4, site 120 (Zn4)", "r²SCAN": 6.44, "HSE06": 6.77, "DD-PBE0": 7.35, "HISS": 7.36, "HSE06, relaxed": 6.76}, {"member": "cell 5, site 113 (GaZn2)", "r²SCAN": 5.27, "HSE06": 5.5, "DD-PBE0": 6.07, "HISS": 6.14, "HSE06, relaxed": 5.5}, {"member": "cell 5, site 116 (Ga2Zn)", "r²SCAN": 5.82, "HSE06": 6.04, "DD-PBE0": 6.64, "HISS": 6.68, "HSE06, relaxed": 6.04}, {"member": "cell 6, site 126 (GaZn3)", "r²SCAN": 6.01, "HSE06": 6.35, "DD-PBE0": 7.0, "HISS": 7.17, "HSE06, relaxed": 6.35}, {"member": "cell 6, site 73 (GaZn2)", "r²SCAN": 6.05, "HSE06": 6.33, "DD-PBE0": 6.87, "HISS": 6.92, "HSE06, relaxed": 6.32}, {"member": "cell 7, site 107 (GaZn3)", "r²SCAN": 6.07, "HSE06": 6.34, "DD-PBE0": 6.92, "HISS": 7.01, "HSE06, relaxed": 6.32}, {"member": "cell 7, site 122 (Ga2Zn2)", "r²SCAN": 4.61, "HSE06": 4.91, "DD-PBE0": 5.52, "HISS": 5.69, "HSE06, relaxed": 4.93}], "agreement": {"margin": 0.05, "all methods": {"on_each_member's_sign": {"agree": 14, "disagree": 0}, "on_each_pair's_order": {"agree": 76, "disagree": 4, "too_close_to_tell": 11}}, "HSE06 against r²SCAN": {"on_each_member's_sign": {"agree": 14, "disagree": 0}, "on_each_pair's_order": {"agree": 79, "disagree": 0, "too_close_to_tell": 12}, "mean_difference": 0.249, "mean_absolute_difference_as_percent_of_the_mean_size": 4.3, "mean_absolute_difference_in_changes_between_members_as_percent_of_their_mean_size": 11.4}, "DD-PBE0 against r²SCAN": {"on_each_member's_sign": {"agree": 14, "disagree": 0}, "on_each_pair's_order": {"agree": 79, "disagree": 3, "too_close_to_tell": 9}, "mean_difference": 0.821, "mean_absolute_difference_as_percent_of_the_mean_size": 14.3, "mean_absolute_difference_in_changes_between_members_as_percent_of_their_mean_size": 16.4}, "HISS against r²SCAN": {"on_each_member's_sign": {"agree": 14, "disagree": 0}, "on_each_pair's_order": {"agree": 76, "disagree": 4, "too_close_to_tell": 11}, "mean_difference": 0.869, "mean_absolute_difference_as_percent_of_the_mean_size": 15.2, "mean_absolute_difference_in_changes_between_members_as_percent_of_their_mean_size": 28.1}, "HSE06, relaxed against r²SCAN": {"on_each_member's_sign": {"agree": 14, "disagree": 0}, "on_each_pair's_order": {"agree": 81, "disagree": 0, "too_close_to_tell": 10}, "mean_difference": 0.248, "mean_absolute_difference_as_percent_of_the_mean_size": 4.3, "mean_absolute_difference_in_changes_between_members_as_percent_of_their_mean_size": 11.0}}}, {"quantity": "the formation energy at charge 0, in eV", "methods_and_checks": ["Plane-wave PAW DFT in our DFT code, in periodic amorphous cells of about 72 metal atoms that a learned potential quenched and r²SCAN relaxed. r²SCAN found the structures, and the hybrids are single points there. DD-PBE0 has 1/ε∞ of exact exchange, and HISS is a double range-separated hybrid. Each site is an O that was chosen at random, apart from its cell's others. \"HSE06, relaxed\" is no single point, but has each structure converged again in HSE06. At each charge DFT relaxed starting structures about the site. Where a first round of those gave a form of the wanted sort, with an even number of electrons, a learned potential proposed more. The lowest form of that sort was taken, which needn't be the lowest in the cell. Where hops were searched, it then settled, step by step, into any lower minimum that it reaches with its charge kept, either over less than 0.2 eV or, if that minimum is no hop away, by a way no higher than its lowest hop. The film wasn't annealed about it. At −1 it's the ion N³⁻ at the chosen O's site, or within 2.5 Å of it. At 0 that N has one hole, and at +1 it's bonded to a neighbouring O, wherever the two then lie. A lone N with two holes, or one that is bonded to several O, wasn't searched. A single hole counts as trapped if two atoms have at least 0.45 of its spin in r²SCAN, by Hirshfeld's moments. r²SCAN tends to spread a hole, and to distort the film too little about it. It may find none where a hybrid would, and the hybrids' single points may bind one too weakly. That, or a missed form, would make the correlation energy U too low. A formation energy has the Fermi level at the same method's conduction edge, counts N from ½N₂ and O from ½O₂ at rest, and has Kumagai and Oba's correction for a charge's images. A level (q/q′) is the Fermi level at which those charges' lowest forms tie. Unless they say otherwise, levels are counted from the same method's conduction edge in the perfect cell, with its atoms at rest, so a positive one is in the band. The valence edge is that cell's highest filled level, and a level under it means that the holes would rather be in the band. Two charges' forms may lie at different places, and what is calculated from both then includes the energy of that move. A site that has no such form, as one that traps nothing, has no value. At 30 sites of ten such defects in three compositions, r²SCAN's search was repeated with up to twice the starts and other random shakes. Of their 55 forms, 51 kept their energy within 0.05 eV. The other four differed by 0.3 to 0.5 eV (20 to 35% of r²SCAN's mean gap), two each way, so a search can miss a lower form. In cells four times as large, relaxed again in r²SCAN at the lower cutoff and with no new search, 55 formation energies moved by 0.13 eV, and 39 levels by 0.12 (root mean squares; both about 9% of that gap). Those of charged added O, of two holes and of two trapped electrons moved by up to 0.5. At the same structures, 16 r²SCAN levels differed in VASP by 0.04 eV, and 47 formation energies by 0.08 (root mean squares; 3 and 6% of that gap). From each method's conduction edge, 27 two-electron levels of added O, and of N, F or Cl in an O's place, lay on average 0.60 eV higher in r²SCAN than in the RPA with G₀W₀'s edge, and 0.42 higher in HSE06 (20 and 14% of G₀W₀'s gap). DD-PBE0's and HISS's differed from the RPA's by 2 and 4% of it (root mean squares). No energy or level of this defect in an amorphous film was compared with a measurement, so those and their trends with composition are unchecked. In crystals, the enthalpies of making Zn₃N₂, GaN and InN from their metals' oxides and N₂, with O₂ given off, were compared with measured ones, at 298 K and with r²SCAN's harmonic modes. HSE06's were 8% too low (0.39 eV for each N; a root mean square), which misses our bar of 0.2 eV, DD-PBE0's 8%, r²SCAN's 6% and HISS's 3%. HSE06's changes between metals were off by 22% of the measured changes, within our bar of 50%. In crystalline ZnO, the (0/−1) level's depth under the conduction edge was compared with a measured optical threshold. HSE06's was 45% too shallow (0.95 eV), which misses our bar of 0.3 eV, r²SCAN's 72%, DD-PBE0's 30% and HISS's 27%, though a threshold can overstate a level's depth. There HSE06 puts most of the neutral form's hole on N, as is observed. The level's change between oxides is unchecked. HSE06's gap of amorphous InGaZnO₄ is 21% under measured ones, and DD-PBE0's and HISS's are 8 to 9% over."], "members": [{"member": "cell 1, site 123 (GaZn3)", "r²SCAN": 4.59, "HSE06": 4.74, "DD-PBE0": 4.76, "HISS": 4.8, "HSE06, relaxed": 4.73}, {"member": "cell 1, site 154 (Ga2Zn)", "r²SCAN": 4.37, "HSE06": 4.51, "DD-PBE0": 4.52, "HISS": 4.59, "HSE06, relaxed": 4.5}, {"member": "cell 2, site 131 (Ga2Zn)", "note": "Its own metals are Ga2Zn2.", "r²SCAN": 4.62, "HSE06": 4.76, "DD-PBE0": 4.8, "HISS": 4.91, "HSE06, relaxed": 4.73}, {"member": "cell 2, site 134 (Zn4)", "r²SCAN": 4.27, "HSE06": 4.42, "DD-PBE0": 4.44, "HISS": 4.51, "HSE06, relaxed": 4.41}, {"member": "cell 3, site 113 (GaZn3)", "r²SCAN": 4.34, "HSE06": 4.64, "DD-PBE0": 4.72, "HISS": 4.84, "HSE06, relaxed": 4.59}, {"member": "cell 3, site 124 (GaZn3)", "r²SCAN": 4.14, "HSE06": 4.23, "DD-PBE0": 4.24, "HISS": 4.31, "HSE06, relaxed": 4.22}, {"member": "cell 4, site 104 (Zn4)", "r²SCAN": 4.66, "HSE06": 4.83, "DD-PBE0": 4.86, "HISS": 4.94, "HSE06, relaxed": 4.82}, {"member": "cell 4, site 120 (Zn4)", "r²SCAN": 4.61, "HSE06": 4.77, "DD-PBE0": 4.79, "HISS": 4.85, "HSE06, relaxed": 4.75}, {"member": "cell 5, site 113 (GaZn2)", "r²SCAN": 4.48, "HSE06": 4.59, "DD-PBE0": 4.6, "HISS": 4.68, "HSE06, relaxed": 4.58}, {"member": "cell 5, site 116 (Ga2Zn)", "r²SCAN": 4.35, "HSE06": 4.45, "DD-PBE0": 4.46, "HISS": 4.51, "HSE06, relaxed": 4.45}, {"member": "cell 6, site 126 (GaZn3)", "r²SCAN": 4.56, "HSE06": 4.76, "DD-PBE0": 4.8, "HISS": 4.91, "HSE06, relaxed": 4.75}, {"member": "cell 6, site 73 (GaZn2)", "r²SCAN": 4.3, "HSE06": 4.45, "DD-PBE0": 4.46, "HISS": 4.55, "HSE06, relaxed": 4.45}, {"member": "cell 7, site 107 (GaZn3)", "r²SCAN": 4.64, "HSE06": 4.89, "DD-PBE0": 4.94, "HISS": 5.0, "HSE06, relaxed": 4.87}, {"member": "cell 7, site 122 (Ga2Zn2)", "r²SCAN": 4.11, "HSE06": 4.29, "DD-PBE0": 4.35, "HISS": 4.49, "HSE06, relaxed": 4.29}], "agreement": {"margin": 0.05, "all methods": {"on_each_member's_sign": {"agree": 14, "disagree": 0}, "on_each_pair's_order": {"agree": 64, "disagree": 1, "too_close_to_tell": 26}}, "HSE06 against r²SCAN": {"on_each_member's_sign": {"agree": 14, "disagree": 0}, "on_each_pair's_order": {"agree": 70, "disagree": 0, "too_close_to_tell": 21}, "mean_difference": 0.164, "mean_absolute_difference_as_percent_of_the_mean_size": 3.7, "mean_absolute_difference_in_changes_between_members_as_percent_of_their_mean_size": 28.3}, "DD-PBE0 against r²SCAN": {"on_each_member's_sign": {"agree": 14, "disagree": 0}, "on_each_pair's_order": {"agree": 69, "disagree": 1, "too_close_to_tell": 21}, "mean_difference": 0.193, "mean_absolute_difference_as_percent_of_the_mean_size": 4.4, "mean_absolute_difference_in_changes_between_members_as_percent_of_their_mean_size": 38.5}, "HISS against r²SCAN": {"on_each_member's_sign": {"agree": 14, "disagree": 0}, "on_each_pair's_order": {"agree": 64, "disagree": 1, "too_close_to_tell": 26}, "mean_difference": 0.275, "mean_absolute_difference_as_percent_of_the_mean_size": 6.2, "mean_absolute_difference_in_changes_between_members_as_percent_of_their_mean_size": 48.2}, "HSE06, relaxed against r²SCAN": {"on_each_member's_sign": {"agree": 14, "disagree": 0}, "on_each_pair's_order": {"agree": 69, "disagree": 0, "too_close_to_tell": 22}, "mean_difference": 0.15, "mean_absolute_difference_as_percent_of_the_mean_size": 3.4, "mean_absolute_difference_in_changes_between_members_as_percent_of_their_mean_size": 25.7}}}, {"quantity": "the formation energy at charge −1, in eV", "methods_and_checks": ["Plane-wave PAW DFT in our DFT code, in periodic amorphous cells of about 72 metal atoms that a learned potential quenched and r²SCAN relaxed. r²SCAN found the structures, and the hybrids are single points there. DD-PBE0 has 1/ε∞ of exact exchange, and HISS is a double range-separated hybrid. Each site is an O that was chosen at random, apart from its cell's others. \"HSE06, relaxed\" is no single point, but has each structure converged again in HSE06. At each charge DFT relaxed starting structures about the site. Where a first round of those gave a form of the wanted sort, with an even number of electrons, a learned potential proposed more. The lowest form of that sort was taken, which needn't be the lowest in the cell. Where hops were searched, it then settled, step by step, into any lower minimum that it reaches with its charge kept, either over less than 0.2 eV or, if that minimum is no hop away, by a way no higher than its lowest hop. The film wasn't annealed about it. At −1 it's the ion N³⁻ at the chosen O's site, or within 2.5 Å of it. At 0 that N has one hole, and at +1 it's bonded to a neighbouring O, wherever the two then lie. A lone N with two holes, or one that is bonded to several O, wasn't searched. A single hole counts as trapped if two atoms have at least 0.45 of its spin in r²SCAN, by Hirshfeld's moments. r²SCAN tends to spread a hole, and to distort the film too little about it. It may find none where a hybrid would, and the hybrids' single points may bind one too weakly. That, or a missed form, would make the correlation energy U too low. A formation energy has the Fermi level at the same method's conduction edge, counts N from ½N₂ and O from ½O₂ at rest, and has Kumagai and Oba's correction for a charge's images. A level (q/q′) is the Fermi level at which those charges' lowest forms tie. Unless they say otherwise, levels are counted from the same method's conduction edge in the perfect cell, with its atoms at rest, so a positive one is in the band. The valence edge is that cell's highest filled level, and a level under it means that the holes would rather be in the band. Two charges' forms may lie at different places, and what is calculated from both then includes the energy of that move. A site that has no such form, as one that traps nothing, has no value. At 30 sites of ten such defects in three compositions, r²SCAN's search was repeated with up to twice the starts and other random shakes. Of their 55 forms, 51 kept their energy within 0.05 eV. The other four differed by 0.3 to 0.5 eV (20 to 35% of r²SCAN's mean gap), two each way, so a search can miss a lower form. In cells four times as large, relaxed again in r²SCAN at the lower cutoff and with no new search, 55 formation energies moved by 0.13 eV, and 39 levels by 0.12 (root mean squares; both about 9% of that gap). Those of charged added O, of two holes and of two trapped electrons moved by up to 0.5. At the same structures, 16 r²SCAN levels differed in VASP by 0.04 eV, and 47 formation energies by 0.08 (root mean squares; 3 and 6% of that gap). From each method's conduction edge, 27 two-electron levels of added O, and of N, F or Cl in an O's place, lay on average 0.60 eV higher in r²SCAN than in the RPA with G₀W₀'s edge, and 0.42 higher in HSE06 (20 and 14% of G₀W₀'s gap). DD-PBE0's and HISS's differed from the RPA's by 2 and 4% of it (root mean squares). No energy or level of this defect in an amorphous film was compared with a measurement, so those and their trends with composition are unchecked. In crystals, the enthalpies of making Zn₃N₂, GaN and InN from their metals' oxides and N₂, with O₂ given off, were compared with measured ones, at 298 K and with r²SCAN's harmonic modes. HSE06's were 8% too low (0.39 eV for each N; a root mean square), which misses our bar of 0.2 eV, DD-PBE0's 8%, r²SCAN's 6% and HISS's 3%. HSE06's changes between metals were off by 22% of the measured changes, within our bar of 50%. In crystalline ZnO, the (0/−1) level's depth under the conduction edge was compared with a measured optical threshold. HSE06's was 45% too shallow (0.95 eV), which misses our bar of 0.3 eV, r²SCAN's 72%, DD-PBE0's 30% and HISS's 27%, though a threshold can overstate a level's depth. There HSE06 puts most of the neutral form's hole on N, as is observed. The level's change between oxides is unchecked. HSE06's gap of amorphous InGaZnO₄ is 21% under measured ones, and DD-PBE0's and HISS's are 8 to 9% over."], "members": [{"member": "cell 1, site 123 (GaZn3)", "r²SCAN": 4.06, "HSE06": 3.78, "DD-PBE0": 3.31, "HISS": 3.54, "HSE06, relaxed": 3.76}, {"member": "cell 1, site 154 (Ga2Zn)", "r²SCAN": 3.5, "HSE06": 3.24, "DD-PBE0": 2.77, "HISS": 3.02, "HSE06, relaxed": 3.22}, {"member": "cell 2, site 131 (Ga2Zn)", "note": "Its own metals are Ga2Zn2.", "r²SCAN": 3.53, "HSE06": 3.25, "DD-PBE0": 2.77, "HISS": 2.97, "HSE06, relaxed": 3.22}, {"member": "cell 2, site 134 (Zn4)", "r²SCAN": 3.95, "HSE06": 3.74, "DD-PBE0": 3.29, "HISS": 3.55, "HSE06, relaxed": 3.71}, {"member": "cell 3, site 113 (GaZn3)", "r²SCAN": 3.29, "HSE06": 3.04, "DD-PBE0": 2.58, "HISS": 2.86, "HSE06, relaxed": 3.01}, {"member": "cell 3, site 124 (GaZn3)", "r²SCAN": 3.39, "HSE06": 3.13, "DD-PBE0": 2.67, "HISS": 2.98, "HSE06, relaxed": 3.1}, {"member": "cell 4, site 104 (Zn4)", "r²SCAN": 3.9, "HSE06": 3.64, "DD-PBE0": 3.18, "HISS": 3.44, "HSE06, relaxed": 3.62}, {"member": "cell 4, site 120 (Zn4)", "note": "Its own metals are Zn5.", "r²SCAN": 4.03, "HSE06": 3.76, "DD-PBE0": 3.31, "HISS": 3.62, "HSE06, relaxed": 3.74}, {"member": "cell 5, site 113 (GaZn2)", "note": "Its own metals are GaZn3.", "r²SCAN": 4.01, "HSE06": 3.8, "DD-PBE0": 3.37, "HISS": 3.74, "HSE06, relaxed": 3.78}, {"member": "cell 5, site 116 (Ga2Zn)", "note": "Its own metals are Ga2Zn2.", "r²SCAN": 3.52, "HSE06": 3.23, "DD-PBE0": 2.76, "HISS": 3.05, "HSE06, relaxed": 3.22}, {"member": "cell 6, site 126 (GaZn3)", "r²SCAN": 4.21, "HSE06": 4.02, "DD-PBE0": 3.62, "HISS": 3.97, "HSE06, relaxed": 4.0}, {"member": "cell 6, site 73 (GaZn2)", "note": "Its own metals are GaZn3.", "r²SCAN": 3.8, "HSE06": 3.63, "DD-PBE0": 3.2, "HISS": 3.57, "HSE06, relaxed": 3.61}, {"member": "cell 7, site 107 (GaZn3)", "r²SCAN": 3.45, "HSE06": 3.14, "DD-PBE0": 2.66, "HISS": 2.87, "HSE06, relaxed": 3.13}, {"member": "cell 7, site 122 (Ga2Zn2)", "r²SCAN": 3.35, "HSE06": 3.09, "DD-PBE0": 2.64, "HISS": 2.97, "HSE06, relaxed": 3.07}], "agreement": {"margin": 0.05, "all methods": {"on_each_member's_sign": {"agree": 14, "disagree": 0}, "on_each_pair's_order": {"agree": 68, "disagree": 3, "too_close_to_tell": 20}}, "HSE06 against r²SCAN": {"on_each_member's_sign": {"agree": 14, "disagree": 0}, "on_each_pair's_order": {"agree": 76, "disagree": 0, "too_close_to_tell": 15}, "mean_difference": -0.25, "mean_absolute_difference_as_percent_of_the_mean_size": 6.7, "mean_absolute_difference_in_changes_between_members_as_percent_of_their_mean_size": 12.5}, "DD-PBE0 against r²SCAN": {"on_each_member's_sign": {"agree": 14, "disagree": 0}, "on_each_pair's_order": {"agree": 77, "disagree": 0, "too_close_to_tell": 14}, "mean_difference": -0.704, "mean_absolute_difference_as_percent_of_the_mean_size": 19.0, "mean_absolute_difference_in_changes_between_members_as_percent_of_their_mean_size": 18.7}, "HISS against r²SCAN": {"on_each_member's_sign": {"agree": 14, "disagree": 0}, "on_each_pair's_order": {"agree": 70, "disagree": 3, "too_close_to_tell": 18}, "mean_difference": -0.417, "mean_absolute_difference_as_percent_of_the_mean_size": 11.2, "mean_absolute_difference_in_changes_between_members_as_percent_of_their_mean_size": 34.9}, "HSE06, relaxed against r²SCAN": {"on_each_member's_sign": {"agree": 14, "disagree": 0}, "on_each_pair's_order": {"agree": 78, "disagree": 0, "too_close_to_tell": 13}, "mean_difference": -0.271, "mean_absolute_difference_as_percent_of_the_mean_size": 7.3, "mean_absolute_difference_in_changes_between_members_as_percent_of_their_mean_size": 11.8}}}, {"quantity": "the energy of filling the same site's vacancy from ½N₂, from charge 0 to −1, with electrons at the conduction edge, in eV", "methods_and_checks": ["Plane-wave PAW DFT in our DFT code, in periodic amorphous cells of about 72 metal atoms that a learned potential quenched and r²SCAN relaxed. r²SCAN found the structures, and the hybrids are single points there. DD-PBE0 has 1/ε∞ of exact exchange, and HISS is a double range-separated hybrid. Each site is an O that was chosen at random, apart from its cell's others. \"HSE06, relaxed\" is no single point, but has each structure converged again in HSE06. At each charge DFT relaxed starting structures about the site. Where a first round of those gave a form of the wanted sort, with an even number of electrons, a learned potential proposed more. The lowest form of that sort was taken, which needn't be the lowest in the cell. Where hops were searched, it then settled, step by step, into any lower minimum that it reaches with its charge kept, either over less than 0.2 eV or, if that minimum is no hop away, by a way no higher than its lowest hop. The film wasn't annealed about it. At −1 it's the ion N³⁻ at the chosen O's site, or within 2.5 Å of it. At 0 that N has one hole, and at +1 it's bonded to a neighbouring O, wherever the two then lie. A lone N with two holes, or one that is bonded to several O, wasn't searched. A single hole counts as trapped if two atoms have at least 0.45 of its spin in r²SCAN, by Hirshfeld's moments. r²SCAN tends to spread a hole, and to distort the film too little about it. It may find none where a hybrid would, and the hybrids' single points may bind one too weakly. That, or a missed form, would make the correlation energy U too low. A formation energy has the Fermi level at the same method's conduction edge, counts N from ½N₂ and O from ½O₂ at rest, and has Kumagai and Oba's correction for a charge's images. A level (q/q′) is the Fermi level at which those charges' lowest forms tie. Unless they say otherwise, levels are counted from the same method's conduction edge in the perfect cell, with its atoms at rest, so a positive one is in the band. The valence edge is that cell's highest filled level, and a level under it means that the holes would rather be in the band. Two charges' forms may lie at different places, and what is calculated from both then includes the energy of that move. A site that has no such form, as one that traps nothing, has no value. At 30 sites of ten such defects in three compositions, r²SCAN's search was repeated with up to twice the starts and other random shakes. Of their 55 forms, 51 kept their energy within 0.05 eV. The other four differed by 0.3 to 0.5 eV (20 to 35% of r²SCAN's mean gap), two each way, so a search can miss a lower form. In cells four times as large, relaxed again in r²SCAN at the lower cutoff and with no new search, 55 formation energies moved by 0.13 eV, and 39 levels by 0.12 (root mean squares; both about 9% of that gap). Those of charged added O, of two holes and of two trapped electrons moved by up to 0.5. At the same structures, 16 r²SCAN levels differed in VASP by 0.04 eV, and 47 formation energies by 0.08 (root mean squares; 3 and 6% of that gap). From each method's conduction edge, 27 two-electron levels of added O, and of N, F or Cl in an O's place, lay on average 0.60 eV higher in r²SCAN than in the RPA with G₀W₀'s edge, and 0.42 higher in HSE06 (20 and 14% of G₀W₀'s gap). DD-PBE0's and HISS's differed from the RPA's by 2 and 4% of it (root mean squares). No energy or level of this defect in an amorphous film was compared with a measurement, so those and their trends with composition are unchecked. In crystals, the enthalpies of making Zn₃N₂, GaN and InN from their metals' oxides and N₂, with O₂ given off, were compared with measured ones, at 298 K and with r²SCAN's harmonic modes. HSE06's were 8% too low (0.39 eV for each N; a root mean square), which misses our bar of 0.2 eV, DD-PBE0's 8%, r²SCAN's 6% and HISS's 3%. HSE06's changes between metals were off by 22% of the measured changes, within our bar of 50%. In crystalline ZnO, the (0/−1) level's depth under the conduction edge was compared with a measured optical threshold. HSE06's was 45% too shallow (0.95 eV), which misses our bar of 0.3 eV, r²SCAN's 72%, DD-PBE0's 30% and HISS's 27%, though a threshold can overstate a level's depth. There HSE06 puts most of the neutral form's hole on N, as is observed. The level's change between oxides is unchecked. HSE06's gap of amorphous InGaZnO₄ is 21% under measured ones, and DD-PBE0's and HISS's are 8 to 9% over."], "members": [{"member": "cell 1, site 123 (GaZn3)", "r²SCAN": 0.31, "HSE06": 0.21, "DD-PBE0": -0.36, "HISS": -0.42, "HSE06, relaxed": 0.19}, {"member": "cell 1, site 154 (Ga2Zn)", "r²SCAN": -0.41, "HSE06": -0.5, "DD-PBE0": -1.03, "HISS": -1.03, "HSE06, relaxed": -0.52}, {"member": "cell 2, site 131 (Ga2Zn)", "r²SCAN": -0.47, "HSE06": -0.61, "DD-PBE0": -1.2, "HISS": -1.32, "HSE06, relaxed": -0.63}, {"member": "cell 2, site 134 (Zn4)", "r²SCAN": 0.05, "HSE06": -0.01, "DD-PBE0": -0.6, "HISS": -0.73, "HSE06, relaxed": -0.02}, {"member": "cell 3, site 113 (GaZn3)", "r²SCAN": 0.18, "HSE06": 0.1, "DD-PBE0": -0.42, "HISS": -0.28, "HSE06, relaxed": 0.08}, {"member": "cell 3, site 124 (GaZn3)", "r²SCAN": -0.21, "HSE06": -0.25, "DD-PBE0": -0.75, "HISS": -0.56, "HSE06, relaxed": -0.27}, {"member": "cell 4, site 104 (Zn4)", "r²SCAN": 0.55, "HSE06": 0.43, "DD-PBE0": -0.14, "HISS": -0.15, "HSE06, relaxed": 0.42}, {"member": "cell 4, site 120 (Zn4)", "r²SCAN": 0.21, "HSE06": 0.09, "DD-PBE0": -0.49, "HISS": -0.5, "HSE06, relaxed": 0.08}, {"member": "cell 5, site 113 (GaZn2)", "r²SCAN": 0.57, "HSE06": 0.54, "DD-PBE0": 0.0, "HISS": 0.04, "HSE06, relaxed": 0.52}, {"member": "cell 5, site 116 (Ga2Zn)", "r²SCAN": -0.72, "HSE06": -0.88, "DD-PBE0": -1.45, "HISS": -1.48, "HSE06, relaxed": -0.89}, {"member": "cell 6, site 126 (GaZn3)", "r²SCAN": 0.39, "HSE06": 0.37, "DD-PBE0": -0.14, "HISS": -0.1, "HSE06, relaxed": 0.36}, {"member": "cell 6, site 73 (GaZn2)", "r²SCAN": -0.13, "HSE06": -0.18, "DD-PBE0": -0.7, "HISS": -0.63, "HSE06, relaxed": -0.18}], "agreement": {"margin": 0.05, "all methods": {"on_each_member's_sign": {"agree": 5, "disagree": 5, "too_close_to_tell": 2}, "on_each_pair's_order": {"agree": 59, "disagree": 4, "too_close_to_tell": 3}}, "HSE06 against r²SCAN": {"on_each_member's_sign": {"agree": 11, "disagree": 0, "too_close_to_tell": 1}, "on_each_pair's_order": {"agree": 64, "disagree": 0, "too_close_to_tell": 2}, "mean_difference": -0.0842, "mean_absolute_difference_as_percent_of_the_mean_size": 24.0, "mean_absolute_difference_in_changes_between_members_as_percent_of_their_mean_size": 10.9}, "DD-PBE0 against r²SCAN": {"on_each_member's_sign": {"agree": 5, "disagree": 5, "too_close_to_tell": 2}, "on_each_pair's_order": {"agree": 62, "disagree": 0, "too_close_to_tell": 4}, "mean_difference": -0.633, "mean_absolute_difference_as_percent_of_the_mean_size": 181.0, "mean_absolute_difference_in_changes_between_members_as_percent_of_their_mean_size": 17.3}, "HISS against r²SCAN": {"on_each_member's_sign": {"agree": 5, "disagree": 5, "too_close_to_tell": 2}, "on_each_pair's_order": {"agree": 59, "disagree": 4, "too_close_to_tell": 3}, "mean_difference": -0.623, "mean_absolute_difference_as_percent_of_the_mean_size": 178.1, "mean_absolute_difference_in_changes_between_members_as_percent_of_their_mean_size": 36.8}, "HSE06, relaxed against r²SCAN": {"on_each_member's_sign": {"agree": 11, "disagree": 0, "too_close_to_tell": 1}, "on_each_pair's_order": {"agree": 64, "disagree": 0, "too_close_to_tell": 2}, "mean_difference": -0.0983, "mean_absolute_difference_as_percent_of_the_mean_size": 28.1, "mean_absolute_difference_in_changes_between_members_as_percent_of_their_mean_size": 11.0}}}, {"quantity": "the energy of filling the same site's vacancy from ½N₂, from charge +2 to −1, with electrons at the conduction edge, in eV", "methods_and_checks": ["Plane-wave PAW DFT in our DFT code, in periodic amorphous cells of about 72 metal atoms that a learned potential quenched and r²SCAN relaxed. r²SCAN found the structures, and the hybrids are single points there. DD-PBE0 has 1/ε∞ of exact exchange, and HISS is a double range-separated hybrid. Each site is an O that was chosen at random, apart from its cell's others. \"HSE06, relaxed\" is no single point, but has each structure converged again in HSE06. At each charge DFT relaxed starting structures about the site. Where a first round of those gave a form of the wanted sort, with an even number of electrons, a learned potential proposed more. The lowest form of that sort was taken, which needn't be the lowest in the cell. Where hops were searched, it then settled, step by step, into any lower minimum that it reaches with its charge kept, either over less than 0.2 eV or, if that minimum is no hop away, by a way no higher than its lowest hop. The film wasn't annealed about it. At −1 it's the ion N³⁻ at the chosen O's site, or within 2.5 Å of it. At 0 that N has one hole, and at +1 it's bonded to a neighbouring O, wherever the two then lie. A lone N with two holes, or one that is bonded to several O, wasn't searched. A single hole counts as trapped if two atoms have at least 0.45 of its spin in r²SCAN, by Hirshfeld's moments. r²SCAN tends to spread a hole, and to distort the film too little about it. It may find none where a hybrid would, and the hybrids' single points may bind one too weakly. That, or a missed form, would make the correlation energy U too low. A formation energy has the Fermi level at the same method's conduction edge, counts N from ½N₂ and O from ½O₂ at rest, and has Kumagai and Oba's correction for a charge's images. A level (q/q′) is the Fermi level at which those charges' lowest forms tie. Unless they say otherwise, levels are counted from the same method's conduction edge in the perfect cell, with its atoms at rest, so a positive one is in the band. The valence edge is that cell's highest filled level, and a level under it means that the holes would rather be in the band. Two charges' forms may lie at different places, and what is calculated from both then includes the energy of that move. A site that has no such form, as one that traps nothing, has no value. At 30 sites of ten such defects in three compositions, r²SCAN's search was repeated with up to twice the starts and other random shakes. Of their 55 forms, 51 kept their energy within 0.05 eV. The other four differed by 0.3 to 0.5 eV (20 to 35% of r²SCAN's mean gap), two each way, so a search can miss a lower form. In cells four times as large, relaxed again in r²SCAN at the lower cutoff and with no new search, 55 formation energies moved by 0.13 eV, and 39 levels by 0.12 (root mean squares; both about 9% of that gap). Those of charged added O, of two holes and of two trapped electrons moved by up to 0.5. At the same structures, 16 r²SCAN levels differed in VASP by 0.04 eV, and 47 formation energies by 0.08 (root mean squares; 3 and 6% of that gap). From each method's conduction edge, 27 two-electron levels of added O, and of N, F or Cl in an O's place, lay on average 0.60 eV higher in r²SCAN than in the RPA with G₀W₀'s edge, and 0.42 higher in HSE06 (20 and 14% of G₀W₀'s gap). DD-PBE0's and HISS's differed from the RPA's by 2 and 4% of it (root mean squares). No energy or level of this defect in an amorphous film was compared with a measurement, so those and their trends with composition are unchecked. In crystals, the enthalpies of making Zn₃N₂, GaN and InN from their metals' oxides and N₂, with O₂ given off, were compared with measured ones, at 298 K and with r²SCAN's harmonic modes. HSE06's were 8% too low (0.39 eV for each N; a root mean square), which misses our bar of 0.2 eV, DD-PBE0's 8%, r²SCAN's 6% and HISS's 3%. HSE06's changes between metals were off by 22% of the measured changes, within our bar of 50%. In crystalline ZnO, the (0/−1) level's depth under the conduction edge was compared with a measured optical threshold. HSE06's was 45% too shallow (0.95 eV), which misses our bar of 0.3 eV, r²SCAN's 72%, DD-PBE0's 30% and HISS's 27%, though a threshold can overstate a level's depth. There HSE06 puts most of the neutral form's hole on N, as is observed. The level's change between oxides is unchecked. HSE06's gap of amorphous InGaZnO₄ is 21% under measured ones, and DD-PBE0's and HISS's are 8 to 9% over."], "members": [{"member": "cell 1, site 123 (GaZn3)", "r²SCAN": 0.54, "HSE06": -0.11, "DD-PBE0": -1.64, "HISS": -1.32, "HSE06, relaxed": -0.16}, {"member": "cell 1, site 154 (Ga2Zn)", "r²SCAN": -0.63, "HSE06": -1.21, "DD-PBE0": -2.72, "HISS": -2.37, "HSE06, relaxed": -1.26}, {"member": "cell 2, site 131 (Ga2Zn)", "r²SCAN": -1.5, "HSE06": -2.19, "DD-PBE0": -3.8, "HISS": -3.64, "HSE06, relaxed": -2.24}, {"member": "cell 2, site 134 (Zn4)", "r²SCAN": 0.1, "HSE06": -0.49, "DD-PBE0": -2.05, "HISS": -1.96, "HSE06, relaxed": -0.54}, {"member": "cell 3, site 113 (GaZn3)", "r²SCAN": -0.1, "HSE06": -0.62, "DD-PBE0": -2.17, "HISS": -1.72, "HSE06, relaxed": -0.68}, {"member": "cell 3, site 124 (GaZn3)", "r²SCAN": -0.96, "HSE06": -1.53, "DD-PBE0": -3.02, "HISS": -2.53, "HSE06, relaxed": -1.6}, {"member": "cell 4, site 104 (Zn4)", "r²SCAN": 0.32, "HSE06": -0.36, "DD-PBE0": -1.88, "HISS": -1.47, "HSE06, relaxed": -0.39}, {"member": "cell 4, site 120 (Zn4)", "r²SCAN": -0.16, "HSE06": -0.8, "DD-PBE0": -2.31, "HISS": -1.82, "HSE06, relaxed": -0.85}, {"member": "cell 5, site 113 (GaZn2)", "r²SCAN": -0.36, "HSE06": -1.04, "DD-PBE0": -2.62, "HISS": -2.33, "HSE06, relaxed": -1.07}, {"member": "cell 5, site 116 (Ga2Zn)", "r²SCAN": -1.21, "HSE06": -1.94, "DD-PBE0": -3.55, "HISS": -3.22, "HSE06, relaxed": -1.98}, {"member": "cell 6, site 126 (GaZn3)", "r²SCAN": 0.39, "HSE06": -0.26, "DD-PBE0": -1.82, "HISS": -1.53, "HSE06, relaxed": -0.29}, {"member": "cell 6, site 73 (GaZn2)", "r²SCAN": -0.87, "HSE06": -1.51, "DD-PBE0": -3.0, "HISS": -2.57, "HSE06, relaxed": -1.56}], "agreement": {"margin": 0.05, "all methods": {"on_each_member's_sign": {"agree": 8, "disagree": 4}, "on_each_pair's_order": {"agree": 61, "disagree": 3, "too_close_to_tell": 2}}, "HSE06 against r²SCAN": {"on_each_member's_sign": {"agree": 8, "disagree": 4}, "on_each_pair's_order": {"agree": 65, "disagree": 0, "too_close_to_tell": 1}, "mean_difference": -0.635, "mean_absolute_difference_as_percent_of_the_mean_size": 106.7, "mean_absolute_difference_in_changes_between_members_as_percent_of_their_mean_size": 8.7}, "DD-PBE0 against r²SCAN": {"on_each_member's_sign": {"agree": 8, "disagree": 4}, "on_each_pair's_order": {"agree": 65, "disagree": 0, "too_close_to_tell": 1}, "mean_difference": -2.18, "mean_absolute_difference_as_percent_of_the_mean_size": 366.1, "mean_absolute_difference_in_changes_between_members_as_percent_of_their_mean_size": 13.2}, "HISS against r²SCAN": {"on_each_member's_sign": {"agree": 8, "disagree": 4}, "on_each_pair's_order": {"agree": 61, "disagree": 3, "too_close_to_tell": 2}, "mean_difference": -1.84, "mean_absolute_difference_as_percent_of_the_mean_size": 308.7, "mean_absolute_difference_in_changes_between_members_as_percent_of_their_mean_size": 27.9}, "HSE06, relaxed against r²SCAN": {"on_each_member's_sign": {"agree": 8, "disagree": 4}, "on_each_pair's_order": {"agree": 65, "disagree": 0, "too_close_to_tell": 1}, "mean_difference": -0.682, "mean_absolute_difference_as_percent_of_the_mean_size": 114.6, "mean_absolute_difference_in_changes_between_members_as_percent_of_their_mean_size": 7.6}}}]}